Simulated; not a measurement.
{"material": "O in Ru at 400 K", "family": "solutes at the grain boundaries of liners, plugs and other chip metals", "design": {"metal": "Ru", "solute": "O", "kelvin": 400}, "subject": "A solute's segregation to high-angle grain boundaries of a metal", "method": "The DFT code: r²SCAN with PAW at 420 eV and Gaussian smearing of 0.2 eV, extrapolated to none, with spin where the host is Co, and a starting spin on solutes that may keep one. One solute lies in a crystal of 96 to 128 atoms, or at one of three high-angle boundaries in a periodic bicrystal of 80 to 112. The learned potential PET-OMat (or PET-MAD, for Ti, and for O and F in Co, Mo and W) picks up to four sites at each, and DFT relaxes them. The boundaries' widths, the harmonic vibrations and the thermal expansion come from such a potential. White and Coghlan's isotherm combines the sites. Each energy is corrected, from DFT's stress, for the strain that the cell would release if the grain could swell or the boundary widen. The boundary's stiffness is the potential's.", "check_against_measurements": {"summary": "No usable free energy of one solute was found measured in any of these metals, so the checks are on others. On fourteen pairs in Cu, Ni, Al, Pt and Nb, the change between two solutes was 0.28 eV off, against 0.46 for predicting no change, and on ten in Fe it was 0.55 against 0.35, mostly since P and S were 1.1 and 0.7 eV too strong, with nearly every large change in the right direction. The measured values were about 0.6 of ours, so the error grows with the strength. Four pairs in hcp metals were checked, which is too few for a verdict. Ca and Y in Mg (−0.37 and −0.25 eV) were near the −0.32 and −0.27 that we derived from single boundaries' profiles (Mouhib 2024, whose own value from the peak is about −0.16, and Robson 2016). Co and Cr in Zr were too strong by 1.2 and 0.5 eV, against tracer diffusion's −0.07 and 0 (Corvalán Moya 2007), and the cause is unchecked. In an as-grown Ru film, which needn't be at equilibrium, one impurity that segregates in our calculation wasn't enriched at the boundaries (Wang and co-workers). Nothing checks the deepest site or the added volume, and the clean boundaries' energies, which the reports print, failed a check against hot metals, by threefold in W and Mo.", "properties": {"free energy of segregation to the boundaries": {"bar": "unchecked", "least_change_taken_as_resolved": "0.7 eV"}}, "failed": {"a clean boundary's energy": "an error in a change of 0.60 in the logarithm, against a bar of 0.30 and 0.50 for predicting no change"}}, "limits": "Three ordered boundaries stand for a polycrystal's. The sites fill independently, so solutes neither attract nor repel one another, beyond their own images 5 to 10 Å away. Whether the solute would dissolve or precipitate isn't tested. A site is set aside if the boundary rebuilds around it and stays so without the solute. In the small cell one grain can slide about 1 Å towards a solute. Such sites are kept, and their number is rough. A solute with no preference comes out near −0.05 eV, since the sites that are counted can make several monolayers. The boundaries in Ti, hcp Co and Au include twins or other boundaries of low energy, since some that are more general rebuild in the potential. r²SCAN in the DFT code gives hcp Co a fault of −75 mJ/m², against a measured 27 (Korner 1983), and magnetises Pd, which is held nonmagnetic here. The causes are unchecked. A solute with spin starts from one state in each cell, and no lower one is sought. In test cells of non-magnetic metals, of which only Cu's had a grain boundary, other starts lowered none by more than 0.13 eV, except Co in Au (0.7 eV). At the twist boundaries of Ti and hcp Co, the k-mesh lacks some of the cell's symmetry along its long axis, which the DFT code may warn of. The effect wasn't measured.", "values": [{"property": "volume that one dissolved atom adds", "value": 11.207, "unit": "Å³"}, {"property": "free energy of segregation to the boundaries", "value": -1.344, "unit": "eV"}, {"property": "segregation energy at the deepest site that was calculated", "value": -1.629, "unit": "eV"}], "free_energy_of_segregation_eV_by_kelvin": {"400": -1.344, "500": -1.323, "600": -1.304, "700": -1.287, "800": -1.271, "900": -1.254}, "report": "Ru is hcp here, with a = 2.704 Å, c = 4.262 Å and a bulk modulus of 339 GPa.\nIn the grain, O (interstitial, 4 neighbours at 1.87–1.91 Å and the next at 2.80) changes the volume by +11.21 Å³, or +83% of one Ru atom's. The learned potential PET-OMat relaxed that cell, and r²SCAN relaxed it further.\nAnother site there (interstitial, 6 neighbours at 2.05 Å and the next at 3.34) is 0.53 eV higher.\nAnother site there (in place of one Ru, 3 neighbours at 1.99–2.02 Å and the next at 2.50) is 0.84 eV higher.\nThe energy to move one O from the grain to each site, without vibrations, so that a negative one attracts it. The learned potential PET-OMat picked and first relaxed these sites, and r²SCAN in the DFT code relaxed them further wherever its forces asked for that. A site's number names a place in that clean boundary, and is the same for every solute in this metal. Its count can take in other sites that are nearly alike.\n  Σ7(21-30) tilt, clean 1.90 J/m² at 0 K:\n    -1.63 eV, counted as 6.6 sites/nm² (interstitial, 4 neighbours at 1.98–2.05 Å and the next at 2.51)\n    -1.40 eV, counted as 6.6 sites/nm² (interstitial, 5 neighbours at 2.01–2.09 Å and the next at 2.64)\n    -1.29 eV, counted as 6.6 sites/nm² (in place of one Ru, 1.0 Å from site 1, 3 neighbours at 1.99–2.03 Å and the next at 2.54)\n  (11-22) twin, clean 0.77 J/m² at 0 K:\n    -0.59 eV, counted as 8.5 sites/nm² (interstitial, with like sites only 2.63 Å apart, 5 neighbours at 1.96–2.01 Å and the next at 3.07)\n    -0.45 eV, counted as 8.5 sites/nm² (interstitial, 6 neighbours at 2.00–2.26 Å and the next at 2.67)\n    -0.45 eV, counted as 8.5 sites/nm² (interstitial, 5 neighbours at 1.94–2.12 Å and the next at 2.75)\n    -0.10 eV, counted as 8.5 sites/nm² (in place of one Ru, 1.0 Å from site 1, with like sites only 2.50 Å apart, 4 neighbours at 2.01–2.41 Å and the next at 2.84)\n  Σ7(0001) twist, clean 1.19 J/m² at 0 K:\n    -1.53 eV, counted as 2.3 sites/nm² (interstitial, 6 neighbours at 2.08–2.09 Å and the next at 3.30)\n    -1.10 eV, counted as 2.3 sites/nm² (interstitial, 6 neighbours at 2.09–2.14 Å and the next at 3.30)\nTo the three boundaries together, at 400 K and a quarter of a monolayer, the free energy of segregation is -1.34 eV. It would be -1.35 without the vibrations and thermal expansion, which are the learned potential's, on the structures that it relaxed.", "cells": [{"cell": "clean grain", "k_mesh": [5, 5, 5], "energy_eV": -565507.420461315, "stress_GPa": [[-0.1759, 0.0, -0.0], [0.0, -0.1759, -0.0], [-0.0, -0.0, -0.1115]], "total_site_moment_bohr_magnetons": 0.0, "start_made_by": "the ideal lattice", "start_angstrom": {"symbols": ["Ru", "Ru", "Ru", "Ru", "Ru", "Ru", "Ru", "Ru", "Ru", "Ru", "Ru", "Ru", "Ru", "Ru", "Ru", "Ru", "Ru", "Ru", "Ru", "Ru", "Ru", "Ru", "Ru", "Ru", "Ru", "Ru", "Ru", "Ru", "Ru", "Ru", "Ru", "Ru", "Ru", "Ru", "Ru", "Ru", "Ru", "Ru", "Ru", "Ru", "Ru", "Ru", "Ru", "Ru", "Ru", "Ru", "Ru", "Ru", "Ru", "Ru", "Ru", "Ru", "Ru", "Ru", "Ru", "Ru", "Ru", "Ru", "Ru", "Ru", "Ru", "Ru", "Ru", "Ru", "Ru", "Ru", "Ru", "Ru", "Ru", "Ru", "Ru", "Ru", "Ru", "Ru", "Ru", "Ru", "Ru", "Ru", "Ru", "Ru", "Ru", "Ru", "Ru", "Ru", "Ru", "Ru", "Ru", "Ru", "Ru", "Ru", "Ru", "Ru", "Ru", "Ru", "Ru", "Ru"], "cell": [[10.8148, 0.0, 0.0], [-5.4074, 9.365892, 0.0], [0.0, 0.0, 12.7848]], "positions": [[0.0, 0.0, 0.0], [0.0, 1.560982, 2.1308], [0.0, 0.0, 4.2616], [0.0, 1.560982, 6.3924], [0.0, 0.0, 8.5232], [0.0, 1.560982, 10.654], [-1.35185, 2.341473, 0.0], [-1.35185, 3.902455, 2.1308], [-1.35185, 2.341473, 4.2616], [-1.35185, 3.902455, 6.3924], [-1.35185, 2.341473, 8.5232], [-1.35185, 3.902455, 10.654], [-2.7037, 4.682946, 0.0], [-2.7037, 6.243928, 2.1308], [-2.7037, 4.682946, 4.2616], [-2.7037, 6.243928, 6.3924], [-2.7037, 4.682946, 8.5232], [-2.7037, 6.243928, 10.654], [-4.05555, 7.024419, 0.0], [-4.05555, 8.585401, 2.1308], [-4.05555, 7.024419, 4.2616], [-4.05555, 8.585401, 6.3924], [-4.05555, 7.024419, 8.5232], [-4.05555, 8.585401, 10.654], [2.7037, 0.0, 0.0], [2.7037, 1.560982, 2.1308], [2.7037, 0.0, 4.2616], [2.7037, 1.560982, 6.3924], [2.7037, 0.0, 8.5232], [2.7037, 1.560982, 10.654], [1.35185, 2.341473, 0.0], [1.35185, 3.902455, 2.1308], [1.35185, 2.341473, 4.2616], [1.35185, 3.902455, 6.3924], [1.35185, 2.341473, 8.5232], [1.35185, 3.902455, 10.654], [0.0, 4.682946, 0.0], [0.0, 6.243928, 2.1308], [0.0, 4.682946, 4.2616], [0.0, 6.243928, 6.3924], [0.0, 4.682946, 8.5232], [0.0, 6.243928, 10.654], [-1.35185, 7.024419, 0.0], [-1.35185, 8.585401, 2.1308], [-1.35185, 7.024419, 4.2616], [-1.35185, 8.585401, 6.3924], [-1.35185, 7.024419, 8.5232], [-1.35185, 8.585401, 10.654], [5.4074, 0.0, 0.0], [5.4074, 1.560982, 2.1308], [5.4074, 0.0, 4.2616], [5.4074, 1.560982, 6.3924], [5.4074, 0.0, 8.5232], [5.4074, 1.560982, 10.654], [4.05555, 2.341473, 0.0], [4.05555, 3.902455, 2.1308], [4.05555, 2.341473, 4.2616], [4.05555, 3.902455, 6.3924], [4.05555, 2.341473, 8.5232], [4.05555, 3.902455, 10.654], [2.7037, 4.682946, 0.0], [2.7037, 6.243928, 2.1308], [2.7037, 4.682946, 4.2616], [2.7037, 6.243928, 6.3924], [2.7037, 4.682946, 8.5232], [2.7037, 6.243928, 10.654], [1.35185, 7.024419, 0.0], [1.35185, 8.585401, 2.1308], [1.35185, 7.024419, 4.2616], [1.35185, 8.585401, 6.3924], [1.35185, 7.024419, 8.5232], [1.35185, 8.585401, 10.654], [8.1111, 0.0, 0.0], [8.1111, 1.560982, 2.1308], [8.1111, 0.0, 4.2616], [8.1111, 1.560982, 6.3924], [8.1111, 0.0, 8.5232], [8.1111, 1.560982, 10.654], [6.75925, 2.341473, 0.0], [6.75925, 3.902455, 2.1308], [6.75925, 2.341473, 4.2616], [6.75925, 3.902455, 6.3924], [6.75925, 2.341473, 8.5232], [6.75925, 3.902455, 10.654], [5.4074, 4.682946, 0.0], [5.4074, 6.243928, 2.1308], [5.4074, 4.682946, 4.2616], [5.4074, 6.243928, 6.3924], [5.4074, 4.682946, 8.5232], [5.4074, 6.243928, 10.654], [4.05555, 7.024419, 0.0], [4.05555, 8.585401, 2.1308], [4.05555, 7.024419, 4.2616], [4.05555, 8.585401, 6.3924], [4.05555, 7.024419, 8.5232], [4.05555, 8.585401, 10.654]]}, "relaxed_by_dft_angstrom": {"symbols": ["Ru", "Ru", "Ru", "Ru", "Ru", "Ru", "Ru", "Ru", "Ru", "Ru", "Ru", "Ru", "Ru", "Ru", "Ru", "Ru", "Ru", "Ru", "Ru", "Ru", "Ru", "Ru", "Ru", "Ru", "Ru", "Ru", "Ru", "Ru", "Ru", "Ru", "Ru", "Ru", "Ru", "Ru", "Ru", "Ru", "Ru", "Ru", "Ru", "Ru", "Ru", "Ru", "Ru", "Ru", "Ru", "Ru", "Ru", "Ru", "Ru", "Ru", "Ru", "Ru", "Ru", "Ru", "Ru", "Ru", "Ru", "Ru", "Ru", "Ru", "Ru", "Ru", "Ru", "Ru", "Ru", "Ru", "Ru", "Ru", "Ru", "Ru", "Ru", "Ru", "Ru", "Ru", "Ru", "Ru", "Ru", "Ru", "Ru", "Ru", "Ru", "Ru", "Ru", "Ru", "Ru", "Ru", "Ru", "Ru", "Ru", "Ru", "Ru", "Ru", "Ru", "Ru", "Ru", "Ru"], "cell": [[10.8148, 0.0, 0.0], [-5.4074, 9.365892, 0.0], [0.0, 0.0, 12.7848]], "positions": [[-0.0, -0.0, -0.0], [0.0, 1.560982, 2.1308], [-0.0, -0.0, 4.2616], [0.0, 1.560982, 6.3924], [-0.0, -0.0, 8.5232], [0.0, 1.560982, 10.654], [-1.35185, 2.341473, -0.0], [-1.35185, 3.902455, 2.1308], [-1.35185, 2.341473, 4.2616], [-1.35185, 3.902455, 6.3924], [-1.35185, 2.341473, 8.5232], [-1.35185, 3.902455, 10.654], [-2.7037, 4.682946, -0.0], [-2.7037, 6.243928, 2.1308], [-2.7037, 4.682946, 4.2616], [-2.7037, 6.243928, 6.3924], [-2.7037, 4.682946, 8.5232], [-2.7037, 6.243928, 10.654], [-4.05555, 7.024419, -0.0], [-4.05555, 8.585401, 2.1308], [-4.05555, 7.024419, 4.2616], [-4.05555, 8.585401, 6.3924], [-4.05555, 7.024419, 8.5232], [-4.05555, 8.585401, 10.654], [2.7037, -0.0, -0.0], [2.7037, 1.560982, 2.1308], [2.7037, -0.0, 4.2616], [2.7037, 1.560982, 6.3924], [2.7037, -0.0, 8.5232], [2.7037, 1.560982, 10.654], [1.35185, 2.341473, -0.0], [1.35185, 3.902455, 2.1308], [1.35185, 2.341473, 4.2616], [1.35185, 3.902455, 6.3924], [1.35185, 2.341473, 8.5232], [1.35185, 3.902455, 10.654], [-0.0, 4.682946, -0.0], [0.0, 6.243928, 2.1308], [-0.0, 4.682946, 4.2616], [0.0, 6.243928, 6.3924], [-0.0, 4.682946, 8.5232], [0.0, 6.243928, 10.654], [-1.35185, 7.024419, -0.0], [-1.35185, 8.585401, 2.1308], [-1.35185, 7.024419, 4.2616], [-1.35185, 8.585401, 6.3924], [-1.35185, 7.024419, 8.5232], [-1.35185, 8.585401, 10.654], [5.4074, -0.0, -0.0], [5.4074, 1.560982, 2.1308], [5.4074, -0.0, 4.2616], [5.4074, 1.560982, 6.3924], [5.4074, -0.0, 8.5232], [5.4074, 1.560982, 10.654], [4.05555, 2.341473, -0.0], [4.05555, 3.902455, 2.1308], [4.05555, 2.341473, 4.2616], [4.05555, 3.902455, 6.3924], [4.05555, 2.341473, 8.5232], [4.05555, 3.902455, 10.654], [2.7037, 4.682946, -0.0], [2.7037, 6.243928, 2.1308], [2.7037, 4.682946, 4.2616], [2.7037, 6.243928, 6.3924], [2.7037, 4.682946, 8.5232], [2.7037, 6.243928, 10.654], [1.35185, 7.024419, -0.0], [1.35185, 8.585401, 2.1308], [1.35185, 7.024419, 4.2616], [1.35185, 8.585401, 6.3924], [1.35185, 7.024419, 8.5232], [1.35185, 8.585401, 10.654], [8.1111, -0.0, -0.0], [8.1111, 1.560982, 2.1308], [8.1111, -0.0, 4.2616], [8.1111, 1.560982, 6.3924], [8.1111, -0.0, 8.5232], [8.1111, 1.560982, 10.654], [6.75925, 2.341473, -0.0], [6.75925, 3.902455, 2.1308], [6.75925, 2.341473, 4.2616], [6.75925, 3.902455, 6.3924], [6.75925, 2.341473, 8.5232], [6.75925, 3.902455, 10.654], [5.4074, 4.682946, -0.0], [5.4074, 6.243928, 2.1308], [5.4074, 4.682946, 4.2616], [5.4074, 6.243928, 6.3924], [5.4074, 4.682946, 8.5232], [5.4074, 6.243928, 10.654], [4.05555, 7.024419, -0.0], [4.05555, 8.585401, 2.1308], [4.05555, 7.024419, 4.2616], [4.05555, 8.585401, 6.3924], [4.05555, 7.024419, 8.5232], [4.05555, 8.585401, 10.654]]}}, {"cell": "grain with one O", "site": "interstitial, 4 neighbours at 1.87–1.91 Å and the next at 2.80", "energy_from_the_grain_eV": 0.0, "k_mesh": [5, 5, 5], "energy_eV": -566072.1742681272, "stress_GPa": [[-2.5884, -0.0, 0.0], [-0.0, -2.5884, -0.0], [0.0, -0.0, -4.0853]], "total_site_moment_bohr_magnetons": 0.0, "start_made_by": "relaxation in the learned potential PET-OMat", "start_angstrom": {"symbols": ["Ru", "Ru", "Ru", "Ru", "Ru", "Ru", "Ru", "Ru", "Ru", "Ru", "Ru", "Ru", "Ru", "Ru", "Ru", "Ru", "Ru", "Ru", "Ru", "Ru", "Ru", "Ru", "Ru", "Ru", "Ru", "Ru", "Ru", "Ru", "Ru", "Ru", "Ru", "Ru", "Ru", "Ru", "Ru", "Ru", "Ru", "Ru", "Ru", "Ru", "Ru", "Ru", "Ru", "Ru", "Ru", "Ru", "Ru", "Ru", "Ru", "Ru", "Ru", "Ru", "Ru", "Ru", "Ru", "Ru", "Ru", "Ru", "Ru", "Ru", "Ru", "Ru", "Ru", "Ru", "Ru", "Ru", "Ru", "Ru", "Ru", "Ru", "Ru", "Ru", "Ru", "Ru", "Ru", "Ru", "Ru", "Ru", "Ru", "Ru", "Ru", "Ru", "Ru", "Ru", "Ru", "Ru", "Ru", "Ru", "Ru", "Ru", "Ru", "Ru", "Ru", "Ru", "Ru", "Ru", "O"], "cell": [[10.8148, 0.0, 0.0], [-5.4074, 9.365892, 0.0], [0.0, 0.0, 12.7848]], "positions": [[0.000474, 0.00389, -0.342084], [0.000474, 1.763035, 2.259432], [0.000474, 0.00389, 4.305379], [0.000474, 1.569633, 6.402388], [0.000474, 0.00389, 8.506707], [0.000474, 1.619786, 10.590789], [-1.356653, 2.352191, -0.018008], [-1.360635, 3.91036, 2.139698], [-1.375691, 2.36489, 4.306437], [-1.35182, 3.914758, 6.404603], [-1.360336, 2.35242, 8.515888], [-1.35296, 3.907194, 10.651835], [-2.699243, 4.689135, 0.004386], [-2.704378, 6.237792, 2.139698], [-2.702594, 4.6872, 4.275901], [-2.696162, 6.243226, 6.404603], [-2.703796, 4.686506, 8.529808], [-2.703282, 6.246021, 10.651835], [-4.051801, 7.020324, -0.018008], [-3.883461, 8.490209, 2.259432], [-4.050322, 6.997487, 4.306437], [-4.050952, 8.58691, 6.402388], [-4.053444, 7.017021, 8.515888], [-4.007518, 8.561833, 10.590789], [2.712726, 0.005045, -0.018008], [2.7088, 1.567542, 2.142772], [2.733243, 0.015183, 4.306437], [2.713387, 1.570191, 6.406725], [2.714766, 0.00812, 8.515888], [2.712012, 1.569397, 10.64554], [1.357601, 2.352191, -0.018008], [1.361583, 3.91036, 2.139698], [1.376639, 2.36489, 4.306437], [1.352768, 3.914758, 6.404603], [1.361284, 2.35242, 8.515888], [1.353908, 3.907194, 10.651835], [0.000474, 4.684035, 0.000134], [0.000474, 6.247818, 2.137484], [0.000474, 4.697178, 4.279613], [0.000474, 6.247818, 6.405814], [0.000474, 4.691495, 8.533368], [0.000474, 6.247818, 10.661295], [-1.353802, 7.029709, 0.000134], [-1.343269, 8.595302, 2.139698], [-1.342419, 7.023138, 4.279613], [-1.343867, 8.585469, 6.404603], [-1.347341, 7.025979, 8.533368], [-1.349849, 8.590238, 10.651835], [5.407874, -0.000709, 0.004386], [5.407874, 1.562249, 2.13748], [5.407874, 0.00316, 4.275901], [5.407874, 1.567732, 6.402049], [5.407874, 0.004548, 8.529808], [5.407874, 1.567242, 10.661384], [4.049895, 2.341824, 0.005685], [4.053753, 3.907656, 2.13748], [4.056528, 2.345653, 4.274857], [4.058502, 3.904914, 6.402049], [4.059649, 2.347455, 8.528701], [4.058077, 3.905159, 10.661384], [2.700191, 4.689135, 0.004386], [2.705326, 6.237792, 2.139698], [2.703543, 4.6872, 4.275901], [2.69711, 6.243226, 6.404603], [2.704745, 4.686506, 8.529808], [2.704231, 6.246021, 10.651835], [1.35475, 7.029709, 0.000134], [1.344217, 8.595302, 2.139698], [1.343368, 7.023138, 4.279613], [1.344816, 8.585469, 6.404603], [1.348289, 7.025979, 8.533368], [1.350797, 8.590238, 10.651835], [8.103022, 0.005045, -0.018008], [8.106948, 1.567542, 2.142772], [8.082505, 0.015183, 4.306437], [8.102361, 1.570191, 6.406725], [8.100983, 0.00812, 8.515888], [8.103736, 1.569397, 10.64554], [6.765853, 2.341824, 0.005685], [6.761995, 3.907656, 2.13748], [6.759221, 2.345653, 4.274857], [6.757247, 3.904914, 6.402049], [6.7561, 2.347455, 8.528701], [6.757671, 3.905159, 10.661384], [5.407874, 4.693913, 0.005685], [5.407874, 6.242476, 2.142772], [5.407874, 4.686254, 4.274857], [5.407874, 6.237179, 6.406725], [5.407874, 4.68265, 8.528701], [5.407874, 6.238767, 10.64554], [4.052749, 7.020324, -0.018008], [3.884409, 8.490209, 2.259432], [4.05127, 6.997487, 4.306437], [4.0519, 8.58691, 6.402388], [4.054392, 7.017021, 8.515888], [4.008466, 8.561833, 10.590789], [0.000474, 0.00389, 1.531079]]}, "relaxed_by_dft_angstrom": {"symbols": ["Ru", "Ru", "Ru", "Ru", "Ru", "Ru", "Ru", "Ru", "Ru", "Ru", "Ru", "Ru", "Ru", "Ru", "Ru", "Ru", "Ru", "Ru", "Ru", "Ru", "Ru", "Ru", "Ru", "Ru", "Ru", "Ru", "Ru", "Ru", "Ru", "Ru", "Ru", "Ru", "Ru", "Ru", "Ru", "Ru", "Ru", "Ru", "Ru", "Ru", "Ru", "Ru", "Ru", "Ru", "Ru", "Ru", "Ru", "Ru", "Ru", "Ru", "Ru", "Ru", "Ru", "Ru", "Ru", "Ru", "Ru", "Ru", "Ru", "Ru", "Ru", "Ru", "Ru", "Ru", "Ru", "Ru", "Ru", "Ru", "Ru", "Ru", "Ru", "Ru", "Ru", "Ru", "Ru", "Ru", "Ru", "Ru", "Ru", "Ru", "Ru", "Ru", "Ru", "Ru", "Ru", "Ru", "Ru", "Ru", "Ru", "Ru", "Ru", "Ru", "Ru", "Ru", "Ru", "Ru", "O"], "cell": [[10.8148, 0.0, 0.0], [-5.4074, 9.365892, 0.0], [0.0, 0.0, 12.7848]], "positions": [[0.000474, 0.00389, -0.370621], [0.000474, 1.750897, 2.264138], [0.000474, 0.00389, 4.304331], [0.000474, 1.570386, 6.400839], [0.000474, 0.00389, 8.521811], [0.000474, 1.632641, 10.579594], [-1.350494, 2.353067, -0.018434], [-1.359489, 3.904897, 2.139743], [-1.3755, 2.363596, 4.303087], [-1.351469, 3.915998, 6.404215], [-1.362002, 2.354478, 8.516331], [-1.353201, 3.906582, 10.65683], [-2.700796, 4.688238, 0.007262], [-2.708536, 6.241516, 2.139743], [-2.703354, 4.686762, 4.272976], [-2.694912, 6.24291, 6.404215], [-2.704409, 4.686153, 8.529407], [-2.703933, 6.246118, 10.65683], [-4.047963, 7.02522, -0.018434], [-3.893973, 8.496278, 2.264138], [-4.051347, 6.9983, 4.303087], [-4.0503, 8.586533, 6.400839], [-4.052495, 7.014549, 8.516331], [-3.996386, 8.555406, 10.579594], [2.710405, -0.000726, -0.018434], [2.707244, 1.566644, 2.142003], [2.732027, 0.015665, 4.303087], [2.710333, 1.568428, 6.407618], [2.717381, 0.008534, 8.516331], [2.710991, 1.568807, 10.648876], [1.351442, 2.353067, -0.018434], [1.360437, 3.904897, 2.139743], [1.376448, 2.363596, 4.303087], [1.352417, 3.915998, 6.404215], [1.36295, 2.354478, 8.516331], [1.35415, 3.906582, 10.65683], [0.000474, 4.680722, 0.008464], [0.000474, 6.247818, 2.132785], [0.000474, 4.695939, 4.276442], [0.000474, 6.247818, 6.408442], [0.000474, 4.689482, 8.537941], [0.000474, 6.247818, 10.671651], [-1.35667, 7.031365, 0.008464], [-1.348573, 8.59704, 2.139743], [-1.343492, 7.023757, 4.276442], [-1.342969, 8.584544, 6.404215], [-1.349084, 7.026985, 8.537941], [-1.350257, 8.590753, 10.65683], [5.407874, 0.001084, 0.007262], [5.407874, 1.561472, 2.136244], [5.407874, 0.004037, 4.272976], [5.407874, 1.565469, 6.400136], [5.407874, 0.005255, 8.529407], [5.407874, 1.566408, 10.664405], [4.051981, 2.343028, 0.008529], [4.05308, 3.908045, 2.136244], [4.057507, 2.346219, 4.276996], [4.056541, 3.906046, 6.400136], [4.060388, 2.347882, 8.527754], [4.057354, 3.905577, 10.664405], [2.701745, 4.688238, 0.007262], [2.709484, 6.241516, 2.139743], [2.704302, 4.686762, 4.272976], [2.69586, 6.24291, 6.404215], [2.705357, 4.686153, 8.529407], [2.704881, 6.246118, 10.65683], [1.357618, 7.031365, 0.008464], [1.349522, 8.59704, 2.139743], [1.34444, 7.023757, 4.276442], [1.343917, 8.584544, 6.404215], [1.350032, 7.026985, 8.537941], [1.351205, 8.590753, 10.65683], [8.105343, -0.000726, -0.018434], [8.108504, 1.566644, 2.142003], [8.083722, 0.015665, 4.303087], [8.105415, 1.568428, 6.407618], [8.098367, 0.008534, 8.516331], [8.104757, 1.568807, 10.648876], [6.763768, 2.343028, 0.008529], [6.762669, 3.908045, 2.136244], [6.758241, 2.346219, 4.276996], [6.759207, 3.906046, 6.400136], [6.755361, 2.347882, 8.527754], [6.758394, 3.905577, 10.664405], [5.407874, 4.691505, 0.008529], [5.407874, 6.244273, 2.142003], [5.407874, 4.685123, 4.276996], [5.407874, 6.240706, 6.407618], [5.407874, 4.681797, 8.527754], [5.407874, 6.239946, 10.648876], [4.048911, 7.02522, -0.018434], [3.894921, 8.496278, 2.264138], [4.052295, 6.9983, 4.303087], [4.051249, 8.586533, 6.400839], [4.053443, 7.014549, 8.516331], [3.997334, 8.555406, 10.579594], [0.000474, 0.00389, 1.503532]]}}, {"cell": "grain with one O", "site": "interstitial, 6 neighbours at 2.05 Å and the next at 3.34", "energy_from_the_grain_eV": 0.526, "k_mesh": [5, 5, 5], "energy_eV": -566071.6787013643, "stress_GPa": [[-2.7707, -0.0, -0.0], [-0.0, -2.7707, -0.0], [-0.0, -0.0, -2.3147]], "total_site_moment_bohr_magnetons": 0.0, "start_made_by": "relaxation in the learned potential PET-OMat", "start_angstrom": {"symbols": ["Ru", "Ru", "Ru", "Ru", "Ru", "Ru", "Ru", "Ru", "Ru", "Ru", "Ru", "Ru", "Ru", "Ru", "Ru", "Ru", "Ru", "Ru", "Ru", "Ru", "Ru", "Ru", "Ru", "Ru", "Ru", "Ru", "Ru", "Ru", "Ru", "Ru", "Ru", "Ru", "Ru", "Ru", "Ru", "Ru", "Ru", "Ru", "Ru", "Ru", "Ru", "Ru", "Ru", "Ru", "Ru", "Ru", "Ru", "Ru", "Ru", "Ru", "Ru", "Ru", "Ru", "Ru", "Ru", "Ru", "Ru", "Ru", "Ru", "Ru", "Ru", "Ru", "Ru", "Ru", "Ru", "Ru", "Ru", "Ru", "Ru", "Ru", "Ru", "Ru", "Ru", "Ru", "Ru", "Ru", "Ru", "Ru", "Ru", "Ru", "Ru", "Ru", "Ru", "Ru", "Ru", "Ru", "Ru", "Ru", "Ru", "Ru", "Ru", "Ru", "Ru", "Ru", "Ru", "Ru", "O"], "cell": [[10.8148, 0.0, 0.0], [-5.4074, 9.365892, 0.0], [0.0, 0.0, 12.7848]], "positions": [[-0.127845, -0.070195, -0.053238], [-0.127845, 1.638956, 2.193549], [-0.005, 0.000729, 4.277968], [7.2e-05, 1.565104, 6.400556], [7.2e-05, 0.003657, 8.524555], [-0.005, 1.568032, 10.647144], [-1.380311, 2.362069, -0.022329], [-1.352082, 3.89958, 2.1422], [-1.3631, 2.352132, 4.288782], [-1.353266, 3.909747, 6.402456], [-1.352181, 2.345828, 8.526678], [-1.356189, 3.909861, 10.648518], [-2.69658, 4.690673, 0.007168], [-2.709437, 6.250588, 2.1422], [-2.703684, 4.686571, 4.272525], [-2.701225, 6.24448, 6.402456], [-2.705096, 4.685756, 8.526032], [-2.702587, 6.241891, 10.648518], [-4.055076, 6.994897, -0.022329], [-4.055076, 8.441121, 2.193549], [-4.055076, 7.01477, 4.288782], [-4.055076, 8.588826, 6.400556], [-4.055076, 7.027379, 8.526678], [-4.055076, 8.582969, 10.647144], [2.832493, -0.070195, -0.053238], [2.832493, 1.638956, 2.193549], [2.709649, 0.000729, 4.277968], [2.704576, 1.565104, 6.400556], [2.704576, 0.003657, 8.524555], [2.709649, 1.568032, 10.647144], [1.352324, 2.493532, -0.053238], [1.352324, 3.939756, 2.162641], [1.352324, 2.351684, 4.277968], [1.352324, 3.907275, 6.398434], [1.352324, 2.345827, 8.524555], [1.352324, 3.919883, 10.636329], [0.006686, 4.684065, -0.001888], [-0.006172, 6.243981, 2.133144], [-0.000165, 4.692762, 4.276594], [0.002344, 6.248897, 6.39908], [-0.001527, 4.690173, 8.522656], [0.000933, 6.248082, 10.652587], [-1.35067, 7.035073, -0.001888], [-1.32244, 8.572585, 2.162641], [-1.346563, 7.024792, 4.276594], [-1.35057, 8.588826, 6.398434], [-1.349486, 7.024907, 8.522656], [-1.339651, 8.582521, 10.636329], [5.402369, -0.000104, -0.001888], [5.402369, 1.568866, 2.1422], [5.413326, 0.00148, 4.276594], [5.411765, 1.564807, 6.402456], [5.411765, 0.003954, 8.522656], [5.413326, 1.567282, 10.648518], [4.08496, 2.362069, -0.022329], [4.05673, 3.89958, 2.1422], [4.067749, 2.352132, 4.288782], [4.057914, 3.909747, 6.402456], [4.05683, 2.345828, 8.526678], [4.060837, 3.909861, 10.648518], [2.697963, 4.684065, -0.001888], [2.71082, 6.243981, 2.133144], [2.704813, 4.692762, 4.276594], [2.702304, 6.248897, 6.39908], [2.706175, 4.690173, 8.522656], [2.703716, 6.248082, 10.652587], [1.352324, 7.028309, 0.002061], [1.352324, 8.596965, 2.133144], [1.352324, 7.028309, 4.268046], [1.352324, 8.587131, 6.39908], [1.352324, 7.028309, 8.525141], [1.352324, 8.588761, 10.652587], [8.117079, -0.000104, -0.001888], [8.117079, 1.568866, 2.1422], [8.106122, 0.00148, 4.276594], [8.107683, 1.564807, 6.402456], [8.107683, 0.003954, 8.522656], [8.106122, 1.567282, 10.648518], [6.759724, 2.337689, 0.007168], [6.759724, 3.906345, 2.138251], [6.759724, 2.345892, 4.272525], [6.759724, 3.906345, 6.399971], [6.759724, 2.347522, 8.526032], [6.759724, 3.906345, 10.657065], [5.401228, 4.690673, 0.007168], [5.414086, 6.250588, 2.1422], [5.408333, 4.686571, 4.272525], [5.405873, 6.24448, 6.402456], [5.409744, 4.685756, 8.526032], [5.407235, 6.241891, 10.648518], [4.055318, 7.035073, -0.001888], [4.027089, 8.572585, 2.162641], [4.051211, 7.024792, 4.276594], [4.055219, 8.588826, 6.398434], [4.054134, 7.024907, 8.522656], [4.0443, 8.582521, 10.636329], [1.352324, 0.784381, 1.070156]]}, "relaxed_by_dft_angstrom": {"symbols": ["Ru", "Ru", "Ru", "Ru", "Ru", "Ru", "Ru", "Ru", "Ru", "Ru", "Ru", "Ru", "Ru", "Ru", "Ru", "Ru", "Ru", "Ru", "Ru", "Ru", "Ru", "Ru", "Ru", "Ru", "Ru", "Ru", "Ru", "Ru", "Ru", "Ru", "Ru", "Ru", "Ru", "Ru", "Ru", "Ru", "Ru", "Ru", "Ru", "Ru", "Ru", "Ru", "Ru", "Ru", "Ru", "Ru", "Ru", "Ru", "Ru", "Ru", "Ru", "Ru", "Ru", "Ru", "Ru", "Ru", "Ru", "Ru", "Ru", "Ru", "Ru", "Ru", "Ru", "Ru", "Ru", "Ru", "Ru", "Ru", "Ru", "Ru", "Ru", "Ru", "Ru", "Ru", "Ru", "Ru", "Ru", "Ru", "Ru", "Ru", "Ru", "Ru", "Ru", "Ru", "Ru", "Ru", "Ru", "Ru", "Ru", "Ru", "Ru", "Ru", "Ru", "Ru", "Ru", "Ru", "O"], "cell": [[10.8148, 0.0, 0.0], [-5.4074, 9.365892, 0.0], [0.0, 0.0, 12.7848]], "positions": [[-0.135974, -0.074888, -0.047256], [-0.135974, 1.64365, 2.187568], [-0.00348, 0.001607, 4.277606], [0.000992, 1.564572, 6.398595], [0.000992, 0.004189, 8.526517], [-0.00348, 1.567155, 10.647506], [-1.385197, 2.364889, -0.02384], [-1.350961, 3.892878, 2.140269], [-1.364422, 2.352895, 4.295032], [-1.354054, 3.909871, 6.401708], [-1.352916, 2.346252, 8.528046], [-1.355031, 3.909692, 10.649131], [-2.695623, 4.691225, 0.006704], [-2.714681, 6.254911, 2.140269], [-2.703739, 4.68654, 4.271849], [-2.701511, 6.243735, 6.401708], [-2.707297, 4.684485, 8.527265], [-2.702154, 6.242979, 10.649131], [-4.055076, 6.989256, -0.02384], [-4.055076, 8.431734, 2.187568], [-4.055076, 7.013244, 4.295032], [-4.055076, 8.589889, 6.398595], [-4.055076, 7.02653, 8.528046], [-4.055076, 8.584725, 10.647506], [2.840622, -0.074888, -0.047256], [2.840622, 1.64365, 2.187568], [2.708128, 0.001607, 4.277606], [2.703656, 1.564572, 6.398595], [2.703656, 0.004189, 8.526517], [2.708128, 1.567155, 10.647506], [1.352324, 2.502919, -0.047256], [1.352324, 3.945398, 2.164152], [1.352324, 2.349929, 4.277606], [1.352324, 3.908123, 6.397065], [1.352324, 2.344764, 8.526517], [1.352324, 3.921409, 10.63008], [0.01193, 4.679743, 4.3e-05], [-0.007128, 6.243428, 2.133608], [-0.000598, 4.691675, 4.275981], [0.004545, 6.250168, 6.397847], [-0.001241, 4.690919, 8.523404], [0.000987, 6.248114, 10.653263], [-1.351791, 7.041776, 4.3e-05], [-1.317555, 8.569764, 2.164152], [-1.347721, 7.024961, 4.275981], [-1.349836, 8.588401, 6.397065], [-1.348697, 7.024782, 8.523404], [-1.33833, 8.581758, 10.63008], [5.396004, -0.002485, 4.3e-05], [5.396004, 1.571246, 2.140269], [5.412601, 0.002398, 4.275981], [5.412267, 1.565428, 6.401708], [5.412267, 0.003333, 8.523404], [5.412601, 1.566363, 10.649131], [4.089845, 2.364889, -0.02384], [4.055609, 3.892878, 2.140269], [4.06907, 2.352895, 4.295032], [4.058703, 3.909871, 6.401708], [4.057564, 2.346252, 8.528046], [4.059679, 3.909692, 10.649131], [2.692719, 4.679743, 4.3e-05], [2.711777, 6.243428, 2.133608], [2.705246, 4.691675, 4.275981], [2.700103, 6.250168, 6.397847], [2.705889, 4.690919, 8.523404], [2.703661, 6.248114, 10.653263], [1.352324, 7.028309, 0.002604], [1.352324, 8.598069, 2.133608], [1.352324, 7.028309, 4.261409], [1.352324, 8.58459, 6.397847], [1.352324, 7.028309, 8.528867], [1.352324, 8.588699, 10.653263], [8.123444, -0.002485, 4.3e-05], [8.123444, 1.571246, 2.140269], [8.106847, 0.002398, 4.275981], [8.107181, 1.565428, 6.401708], [8.107181, 0.003333, 8.523404], [8.106847, 1.566363, 10.649131], [6.759724, 2.336584, 0.006704], [6.759724, 3.906345, 2.137708], [6.759724, 2.345955, 4.271849], [6.759724, 3.906345, 6.396245], [6.759724, 2.350064, 8.527265], [6.759724, 3.906345, 10.663703], [5.400272, 4.691225, 0.006704], [5.41933, 6.254911, 2.140269], [5.408387, 4.68654, 4.271849], [5.406159, 6.243735, 6.401708], [5.411945, 4.684485, 8.527265], [5.406802, 6.242979, 10.649131], [4.056439, 7.041776, 4.3e-05], [4.022203, 8.569764, 2.164152], [4.052369, 7.024961, 4.275981], [4.054484, 8.588401, 6.397065], [4.053346, 7.024782, 8.523404], [4.042978, 8.581758, 10.63008], [1.352324, 0.784381, 1.070156]]}}, {"cell": "grain with one O", "site": "in place of one Ru, 3 neighbours at 1.99–2.02 Å and the next at 2.50", "energy_from_the_grain_eV": 0.842, "k_mesh": [5, 5, 5], "energy_eV": -560180.7327295551, "stress_GPa": [[-0.1743, 0.0749, 0.0085], [0.0749, -0.0878, -0.0049], [0.0085, -0.0049, -0.0658]], "total_site_moment_bohr_magnetons": 0.0, "start_made_by": "relaxation in the learned potential PET-OMat", "start_angstrom": {"symbols": ["O", "Ru", "Ru", "Ru", "Ru", "Ru", "Ru", "Ru", "Ru", "Ru", "Ru", "Ru", "Ru", "Ru", "Ru", "Ru", "Ru", "Ru", "Ru", "Ru", "Ru", "Ru", "Ru", "Ru", "Ru", "Ru", "Ru", "Ru", "Ru", "Ru", "Ru", "Ru", "Ru", "Ru", "Ru", "Ru", "Ru", "Ru", "Ru", "Ru", "Ru", "Ru", "Ru", "Ru", "Ru", "Ru", "Ru", "Ru", "Ru", "Ru", "Ru", "Ru", "Ru", "Ru", "Ru", "Ru", "Ru", "Ru", "Ru", "Ru", "Ru", "Ru", "Ru", "Ru", "Ru", "Ru", "Ru", "Ru", "Ru", "Ru", "Ru", "Ru", "Ru", "Ru", "Ru", "Ru", "Ru", "Ru", "Ru", "Ru", "Ru", "Ru", "Ru", "Ru", "Ru", "Ru", "Ru", "Ru", "Ru", "Ru", "Ru", "Ru", "Ru", "Ru", "Ru", "Ru"], "cell": [[10.8148, 0.0, 0.0], [-5.4074, 9.365892, 0.0], [0.0, 0.0, 12.7848]], "positions": [[0.751945, -0.429694, -0.216316], [-0.0103, 1.552912, 2.146926], [-0.010356, 0.010421, 4.267339], [-0.007564, 1.56953, 6.400489], [-0.006042, 0.00793, 8.537822], [-0.017602, 1.568337, 10.642811], [-1.345961, 2.345104, 0.007879], [-1.355638, 3.913034, 2.143497], [-1.355892, 2.346952, 4.2663], [-1.360637, 3.910791, 6.398541], [-1.357037, 2.34832, 8.530979], [-1.357464, 3.914157, 10.655678], [-2.695011, 4.663731, 0.007198], [-2.712051, 6.24376, 2.13003], [-2.711051, 4.691973, 4.268933], [-2.713083, 6.253426, 6.401073], [-2.711304, 4.691743, 8.529474], [-2.705455, 6.241378, 10.66245], [-4.069493, 7.023396, 0.016646], [-4.07488, 8.601003, 2.182694], [-4.061785, 7.034148, 4.265997], [-4.063091, 8.594196, 6.401416], [-4.061145, 7.032368, 8.535849], [-4.083319, 8.605875, 10.639968], [2.701462, 0.019249, 0.016646], [2.682979, 1.575968, 2.140096], [2.696004, 0.007198, 4.265997], [2.69356, 1.569764, 6.396397], [2.697866, 0.007534, 8.535849], [2.688488, 1.588028, 10.660347], [1.352681, 2.381864, 0.008474], [1.343942, 3.920519, 2.145148], [1.341897, 2.351841, 4.266651], [1.343736, 3.91205, 6.398583], [1.34452, 2.352335, 8.528857], [1.343374, 3.920783, 10.652723], [-0.005312, 4.698176, 0.007458], [-0.009466, 6.253835, 2.140809], [-0.008022, 4.694017, 4.269155], [-0.009917, 6.254095, 6.398715], [-0.007834, 4.694192, 8.527157], [-0.00982, 6.254039, 10.657433], [-1.344891, 7.024843, 0.006359], [-1.352034, 8.59938, 2.13003], [-1.359348, 7.03319, 4.264805], [-1.360921, 8.595441, 6.401073], [-1.360442, 7.033821, 8.53443], [-1.346673, 8.594858, 10.66245], [5.432232, 0.008745, 0.007198], [5.402756, 1.568231, 2.141763], [5.399754, 0.008515, 4.268933], [5.400353, 1.570076, 6.399376], [5.399826, 0.008849, 8.529474], [5.399838, 1.567813, 10.658907], [4.052607, 2.333722, 0.00924], [4.052799, 3.908485, 2.1372], [4.04725, 2.349338, 4.268593], [4.048632, 3.910891, 6.398421], [4.047174, 2.350592, 8.528866], [4.053299, 3.908197, 10.663383], [2.693974, 4.693003, 0.007439], [2.687949, 6.248408, 2.145148], [2.698132, 4.690602, 4.270369], [2.69518, 6.252821, 6.398583], [2.697717, 4.690842, 8.526236], [2.687436, 6.248767, 10.652723], [1.339851, 7.028067, 0.007458], [1.344641, 8.590055, 2.143497], [1.342098, 7.032493, 4.269155], [1.344084, 8.595505, 6.398541], [1.34204, 7.032243, 8.527157], [1.342755, 8.591075, 10.655678], [8.114747, -0.000253, 0.007879], [8.115768, 1.562728, 2.125585], [8.108181, 0.007424, 4.2663], [8.10615, 1.568281, 6.399627], [8.106424, 0.007731, 8.530979], [8.117105, 1.561957, 10.674027], [6.751981, 2.350111, 0.006586], [6.754497, 3.909515, 2.141763], [6.755241, 2.348229, 4.26726], [6.751697, 3.910674, 6.399376], [6.754921, 2.348414, 8.532102], [6.7534, 3.912251, 10.658907], [5.416487, 4.696033, 0.00924], [5.387908, 6.261042, 2.140096], [5.400285, 4.692864, 4.268593], [5.398571, 6.254981, 6.396397], [5.399162, 4.692303, 8.528866], [5.380219, 6.250242, 10.660347], [4.024833, 7.010167, 0.008474], [4.061235, 8.605018, 2.146926], [4.045441, 7.034517, 4.266651], [4.048212, 8.59434, 6.400489], [4.046325, 7.031998, 8.528857], [4.044226, 8.60363, 10.642811]]}, "relaxed_by_dft_angstrom": {"symbols": ["O", "Ru", "Ru", "Ru", "Ru", "Ru", "Ru", "Ru", "Ru", "Ru", "Ru", "Ru", "Ru", "Ru", "Ru", "Ru", "Ru", "Ru", "Ru", "Ru", "Ru", "Ru", "Ru", "Ru", "Ru", "Ru", "Ru", "Ru", "Ru", "Ru", "Ru", "Ru", "Ru", "Ru", "Ru", "Ru", "Ru", "Ru", "Ru", "Ru", "Ru", "Ru", "Ru", "Ru", "Ru", "Ru", "Ru", "Ru", "Ru", "Ru", "Ru", "Ru", "Ru", "Ru", "Ru", "Ru", "Ru", "Ru", "Ru", "Ru", "Ru", "Ru", "Ru", "Ru", "Ru", "Ru", "Ru", "Ru", "Ru", "Ru", "Ru", "Ru", "Ru", "Ru", "Ru", "Ru", "Ru", "Ru", "Ru", "Ru", "Ru", "Ru", "Ru", "Ru", "Ru", "Ru", "Ru", "Ru", "Ru", "Ru", "Ru", "Ru", "Ru", "Ru", "Ru", "Ru"], "cell": [[10.8148, 0.0, 0.0], [-5.4074, 9.365892, 0.0], [0.0, 0.0, 12.7848]], "positions": [[0.777745, -0.444589, -0.22885], [-0.01896, 1.55049, 2.147721], [-0.008779, 0.00951, 4.265086], [-0.009807, 1.568774, 6.400996], [-0.006451, 0.008166, 8.53382], [-0.026663, 1.565236, 10.641301], [-1.352183, 2.342607, 0.008666], [-1.35549, 3.911688, 2.140437], [-1.35494, 2.34876, 4.262822], [-1.361189, 3.910282, 6.399863], [-1.355902, 2.349747, 8.538361], [-1.357873, 3.913603, 10.659367], [-2.691819, 4.656778, 0.006267], [-2.712251, 6.238853, 2.129692], [-2.709736, 4.691013, 4.269285], [-2.711404, 6.253114, 6.401933], [-2.710616, 4.692532, 8.528052], [-2.707972, 6.238988, 10.664254], [-4.07631, 7.020915, 0.020024], [-4.074792, 8.600952, 2.184758], [-4.061184, 7.035565, 4.262716], [-4.062056, 8.593599, 6.404614], [-4.061832, 7.028112, 8.531716], [-4.076479, 8.601926, 10.640219], [2.700201, 0.026393, 0.020024], [2.682057, 1.574833, 2.141525], [2.695077, 0.005969, 4.262716], [2.693842, 1.569513, 6.392521], [2.701208, 0.010256, 8.531716], [2.685252, 1.586366, 10.654233], [1.352039, 2.382392, 0.008953], [1.345369, 3.91962, 2.144089], [1.341226, 2.350415, 4.26726], [1.34403, 3.912133, 6.399911], [1.344974, 2.350694, 8.531857], [1.343665, 3.919767, 10.655508], [-0.008701, 4.697224, 0.007818], [-0.009443, 6.253822, 2.144467], [-0.008292, 4.691175, 4.268157], [-0.008465, 6.253257, 6.399777], [-0.008669, 4.69171, 8.529312], [-0.010144, 6.254226, 10.654367], [-1.343377, 7.023969, 0.009573], [-1.347883, 8.602007, 2.129692], [-1.359901, 7.033509, 4.268402], [-1.35981, 8.594142, 6.401933], [-1.361239, 7.034281, 8.533892], [-1.345862, 8.598233, 10.664254], [5.439849, 0.009457, 0.006267], [5.402304, 1.568349, 2.141338], [5.401242, 0.007856, 4.269285], [5.401181, 1.568752, 6.39972], [5.399487, 0.007858, 8.528052], [5.39914, 1.569086, 10.659279], [4.045792, 2.330527, 0.008636], [4.05449, 3.907509, 2.137304], [4.04707, 2.348462, 4.26997], [4.049866, 3.910178, 6.3979], [4.046247, 2.352058, 8.526832], [4.053855, 3.907875, 10.663822], [2.694475, 4.692714, 0.007791], [2.68944, 6.247621, 2.144089], [2.700118, 4.689456, 4.271027], [2.695255, 6.252524, 6.399911], [2.700926, 4.68899, 8.526814], [2.688461, 6.249023, 10.655508], [1.338981, 7.031478, 0.007818], [1.345881, 8.590599, 2.140437], [1.344424, 7.034148, 4.268157], [1.344249, 8.596237, 6.399863], [1.343772, 7.034207, 8.529312], [1.34303, 8.591706, 10.659367], [8.113798, 0.006384, 0.008666], [8.110263, 1.565907, 2.128328], [8.107091, 0.005695, 4.262822], [8.106332, 1.568176, 6.39925], [8.105755, 0.006035, 8.538361], [8.109742, 1.566208, 10.670269], [6.748073, 2.352368, 0.007045], [6.754169, 3.909847, 2.141338], [6.753698, 2.34912, 4.267971], [6.753258, 3.910618, 6.39972], [6.754006, 2.348942, 8.532357], [6.751948, 3.912219, 10.659279], [5.415847, 4.703532, 0.008636], [5.38843, 6.262409, 2.141525], [5.400954, 4.693458, 4.26997], [5.39893, 6.254862, 6.392521], [5.397429, 4.692372, 8.526832], [5.380039, 6.253875, 10.654233], [4.024054, 7.010459, 0.008953], [4.059003, 8.613729, 2.147721], [4.046341, 7.035812, 4.26726], [4.047745, 8.59666, 6.400996], [4.047973, 7.032426, 8.531857], [4.042381, 8.613028, 10.641301]]}}, {"cell": "clean Σ7(21-30) tilt boundary", "k_mesh": [4, 5, 2], "energy_eV": -518367.3519199305, "stress_GPa": [[-1.9468, 0.0, -0.1943], [0.0, -1.3993, 0.0], [-0.1943, 0.0, 0.2941]], "total_site_moment_bohr_magnetons": 0.0, "start_made_by": "relaxation in the learned potential PET-OMat", "start_angstrom": {"symbols": ["Ru", "Ru", "Ru", "Ru", "Ru", "Ru", "Ru", "Ru", "Ru", "Ru", "Ru", "Ru", "Ru", "Ru", "Ru", "Ru", "Ru", "Ru", "Ru", "Ru", "Ru", "Ru", "Ru", "Ru", "Ru", "Ru", "Ru", "Ru", "Ru", "Ru", "Ru", "Ru", "Ru", "Ru", "Ru", "Ru", "Ru", "Ru", "Ru", "Ru", "Ru", "Ru", "Ru", "Ru", "Ru", "Ru", "Ru", "Ru", "Ru", "Ru", "Ru", "Ru", "Ru", "Ru", "Ru", "Ru", "Ru", "Ru", "Ru", "Ru", "Ru", "Ru", "Ru", "Ru", "Ru", "Ru", "Ru", "Ru", "Ru", "Ru", "Ru", "Ru", "Ru", "Ru", "Ru", "Ru", "Ru", "Ru", "Ru", "Ru", "Ru", "Ru", "Ru", "Ru", "Ru", "Ru", "Ru", "Ru"], "cell": [[8.5232, 0.0, 0.0], [0.0, 7.153318, 0.0], [1.70464, 0.0, 19.963102]], "positions": [[2.776011, 2.467743, 15.39918], [4.81435, 0.773659, 15.719902], [2.808859, 4.809463, 16.422258], [4.910156, 3.308868, 16.615351], [2.728512, 0.270566, 17.133561], [4.891483, 5.930057, 17.470215], [2.756211, 2.788362, 18.078582], [4.881137, 1.284975, 18.338855], [2.767071, 5.379304, 18.95498], [4.892705, 3.832356, 19.229319], [2.755168, 0.773532, 19.828741], [3.191268, 6.391709, 0.158224], [1.053731, 3.332886, 0.757645], [3.179365, 1.785938, 1.031984], [1.065299, 5.880266, 1.648109], [3.190225, 4.376879, 1.908382], [1.054953, 1.235184, 2.516749], [3.217925, 6.894676, 2.853404], [1.03628, 3.856374, 3.371614], [3.137577, 2.355778, 3.564706], [1.132086, 6.391582, 4.267062], [3.170425, 4.697498, 4.587784], [1.891945, 6.044402, 14.569336], [4.115206, 4.350318, 14.248614], [1.859097, 1.232805, 13.546257], [4.0194, 6.885527, 13.353165], [1.939445, 3.847225, 12.834955], [4.038073, 2.353398, 12.4983], [1.911745, 6.365021, 11.889934], [4.048419, 4.861634, 11.62966], [1.900885, 1.802645, 11.013536], [4.036851, 0.255697, 10.739197], [1.912788, 4.350191, 10.139775], [4.033648, 2.81505, 9.847189], [1.909585, 6.909545, 9.247768], [4.045551, 5.362597, 8.973429], [1.898017, 2.303607, 8.357304], [4.034691, 0.800221, 8.097031], [1.908363, 4.811843, 7.488664], [4.006992, 3.318017, 7.15201], [1.927036, 0.279715, 6.6338], [4.087339, 5.932437, 6.440707], [1.83123, 2.814923, 5.738351], [4.054491, 1.120839, 5.417629], [7.037611, 2.467743, 15.39918], [9.07595, 0.773659, 15.719902], [7.070459, 4.809463, 16.422258], [9.171756, 3.308868, 16.615351], [6.990112, 0.270566, 17.133561], [9.153083, 5.930057, 17.470215], [7.017811, 2.788362, 18.078582], [9.142737, 1.284975, 18.338855], [7.028671, 5.379304, 18.95498], [9.154305, 3.832356, 19.229319], [7.016768, 0.773532, 19.828741], [7.452868, 6.391709, 0.158224], [5.315331, 3.332886, 0.757645], [7.440965, 1.785938, 1.031984], [5.326899, 5.880266, 1.648109], [7.451825, 4.376879, 1.908382], [5.316553, 1.235184, 2.516749], [7.479525, 6.894676, 2.853404], [5.29788, 3.856374, 3.371614], [7.399177, 2.355778, 3.564706], [5.393686, 6.391582, 4.267062], [7.432025, 4.697498, 4.587784], [6.153545, 6.044402, 14.569336], [8.376806, 4.350318, 14.248614], [6.120697, 1.232805, 13.546257], [8.281, 6.885527, 13.353165], [6.201045, 3.847225, 12.834955], [8.299673, 2.353398, 12.4983], [6.173345, 6.365021, 11.889934], [8.310019, 4.861634, 11.62966], [6.162485, 1.802645, 11.013536], [8.298451, 0.255697, 10.739197], [6.174388, 4.350191, 10.139775], [8.295248, 2.81505, 9.847189], [6.171185, 6.909545, 9.247768], [8.307151, 5.362597, 8.973429], [6.159617, 2.303607, 8.357304], [8.296291, 0.800221, 8.097031], [6.169963, 4.811843, 7.488664], [8.268592, 3.318017, 7.15201], [6.188636, 0.279715, 6.6338], [8.348939, 5.932437, 6.440707], [6.09283, 2.814923, 5.738351], [8.316091, 1.120839, 5.417629]]}, "relaxed_by_dft_angstrom": {"symbols": ["Ru", "Ru", "Ru", "Ru", "Ru", "Ru", "Ru", "Ru", "Ru", "Ru", "Ru", "Ru", "Ru", "Ru", "Ru", "Ru", "Ru", "Ru", "Ru", "Ru", "Ru", "Ru", "Ru", "Ru", "Ru", "Ru", "Ru", "Ru", "Ru", "Ru", "Ru", "Ru", "Ru", "Ru", "Ru", "Ru", "Ru", "Ru", "Ru", "Ru", "Ru", "Ru", "Ru", "Ru", "Ru", "Ru", "Ru", "Ru", "Ru", "Ru", "Ru", "Ru", "Ru", "Ru", "Ru", "Ru", "Ru", "Ru", "Ru", "Ru", "Ru", "Ru", "Ru", "Ru", "Ru", "Ru", "Ru", "Ru", "Ru", "Ru", "Ru", "Ru", "Ru", "Ru", "Ru", "Ru", "Ru", "Ru", "Ru", "Ru", "Ru", "Ru", "Ru", "Ru", "Ru", "Ru", "Ru", "Ru"], "cell": [[8.5232, 0.0, 0.0], [0.0, 7.153318, 0.0], [1.70464, 0.0, 19.963102]], "positions": [[2.792939, 2.470579, 15.385663], [4.820038, 0.774963, 15.722525], [2.79721, 4.809615, 16.422747], [4.915034, 3.316141, 16.624051], [2.727698, 0.266132, 17.116726], [4.895806, 5.927528, 17.459346], [2.752251, 2.7919, 18.072593], [4.882865, 1.288611, 18.333454], [2.772863, 5.387952, 18.953972], [4.893718, 3.840813, 19.221853], [2.755332, 0.76991, 19.826138], [3.191104, 6.395331, 0.160826], [1.052719, 3.324428, 0.765111], [3.173573, 1.777289, 1.032992], [1.063571, 5.87663, 1.65351], [3.194185, 4.373341, 1.914371], [1.05063, 1.237713, 2.527618], [3.218738, 6.89911, 2.870238], [1.031402, 3.849101, 3.362913], [3.149226, 2.355627, 3.564217], [1.126398, 6.390279, 4.264439], [3.153497, 4.694662, 4.601301], [1.875017, 6.047238, 14.582852], [4.109518, 4.351622, 14.24599], [1.870746, 1.232956, 13.545768], [4.014522, 6.8928, 13.344464], [1.940258, 3.842791, 12.851789], [4.03375, 2.350869, 12.509169], [1.915705, 6.368559, 11.895922], [4.046691, 4.86527, 11.635061], [1.895093, 1.811293, 11.014543], [4.035839, 0.264154, 10.746662], [1.912624, 4.346569, 10.142377], [4.033812, 2.818672, 9.844587], [1.910598, 6.901087, 9.240302], [4.051343, 5.353948, 8.972421], [1.899745, 2.299971, 8.351903], [4.030731, 0.796682, 8.091042], [1.912686, 4.814372, 7.477795], [4.006178, 3.322451, 7.135175], [1.931914, 0.272442, 6.6425], [4.07569, 5.932286, 6.441196], [1.836918, 2.81362, 5.740974], [4.071419, 1.118003, 5.404112], [7.054539, 2.470579, 15.385663], [9.081638, 0.774963, 15.722525], [7.05881, 4.809615, 16.422747], [9.176634, 3.316141, 16.624051], [6.989298, 0.266132, 17.116726], [9.157406, 5.927528, 17.459346], [7.013851, 2.7919, 18.072593], [9.144465, 1.288611, 18.333454], [7.034463, 5.387952, 18.953972], [9.155318, 3.840813, 19.221853], [7.016932, 0.76991, 19.826138], [7.452704, 6.395331, 0.160826], [5.314319, 3.324428, 0.765111], [7.435173, 1.777289, 1.032992], [5.325171, 5.87663, 1.65351], [7.455785, 4.373341, 1.914371], [5.31223, 1.237713, 2.527618], [7.480338, 6.89911, 2.870238], [5.293002, 3.849101, 3.362913], [7.410826, 2.355627, 3.564217], [5.387998, 6.390279, 4.264439], [7.415097, 4.694662, 4.601301], [6.136617, 6.047238, 14.582852], [8.371118, 4.351622, 14.24599], [6.132346, 1.232956, 13.545768], [8.276122, 6.8928, 13.344464], [6.201858, 3.842791, 12.851789], [8.29535, 2.350869, 12.509169], [6.177305, 6.368559, 11.895922], [8.308291, 4.86527, 11.635061], [6.156693, 1.811293, 11.014543], [8.297439, 0.264154, 10.746662], [6.174224, 4.346569, 10.142377], [8.295412, 2.818672, 9.844587], [6.172198, 6.901087, 9.240302], [8.312943, 5.353948, 8.972421], [6.161345, 2.299971, 8.351903], [8.292331, 0.796682, 8.091042], [6.174286, 4.814372, 7.477795], [8.267778, 3.322451, 7.135175], [6.193514, 0.272442, 6.6425], [8.33729, 5.932286, 6.441196], [6.098518, 2.81362, 5.740974], [8.333019, 1.118003, 5.404112]]}}, {"cell": "Σ7(21-30) tilt boundary with one O", "site": "interstitial, 4 neighbours at 1.98–2.05 Å and the next at 2.51", "energy_from_the_grain_eV": -1.629, "k_mesh": [4, 5, 2], "energy_eV": -518933.76460771327, "stress_GPa": [[-3.1588, -0.0548, -0.1742], [-0.0548, -2.6271, -0.3647], [-0.1742, -0.3647, -2.4794]], "total_site_moment_bohr_magnetons": 0.0, "start_made_by": "relaxation in the learned potential PET-OMat", "start_angstrom": {"symbols": ["Ru", "Ru", "Ru", "Ru", "Ru", "Ru", "Ru", "Ru", "Ru", "Ru", "Ru", "Ru", "Ru", "Ru", "Ru", "Ru", "Ru", "Ru", "Ru", "Ru", "Ru", "Ru", "Ru", "Ru", "Ru", "Ru", "Ru", "Ru", "Ru", "Ru", "Ru", "Ru", "Ru", "Ru", "Ru", "Ru", "Ru", "Ru", "Ru", "Ru", "Ru", "Ru", "Ru", "Ru", "Ru", "Ru", "Ru", "Ru", "Ru", "Ru", "Ru", "Ru", "Ru", "Ru", "Ru", "Ru", "Ru", "Ru", "Ru", "Ru", "Ru", "Ru", "Ru", "Ru", "Ru", "Ru", "Ru", "Ru", "Ru", "Ru", "Ru", "Ru", "Ru", "Ru", "Ru", "Ru", "Ru", "Ru", "Ru", "Ru", "Ru", "Ru", "Ru", "Ru", "Ru", "Ru", "Ru", "Ru", "O"], "cell": [[8.5232, 0.0, 0.0], [0.0, 7.153318, 0.0], [1.70464, 0.0, 19.963102]], "positions": [[2.79801, 2.47141, 15.382793], [4.81086, 0.784184, 15.726528], [2.793193, 4.798304, 16.421475], [4.913922, 3.311279, 16.620712], [2.721586, 0.258357, 17.103677], [4.891315, 5.920946, 17.442527], [2.747834, 2.782238, 18.06318], [4.876263, 1.280306, 18.323423], [2.766295, 5.379023, 18.936282], [4.887347, 3.833468, 19.210199], [2.757055, 0.760606, 19.811437], [3.181177, 6.380866, 0.142238], [1.047289, 3.308077, 0.750698], [3.166565, 1.772048, 1.017906], [1.063916, 5.855018, 1.632523], [3.184304, 4.352401, 1.900811], [1.052892, 1.228831, 2.497935], [3.197847, 6.88442, 2.847807], [1.022643, 3.827289, 3.361901], [3.146173, 2.344156, 3.576083], [1.112246, 6.403371, 4.277493], [3.150904, 4.719112, 4.585148], [1.863781, 6.063298, 14.603346], [4.103058, 4.37198, 14.261486], [1.858013, 1.245754, 13.557194], [4.003722, 6.907741, 13.366776], [1.932564, 3.859212, 12.875277], [4.023348, 2.370732, 12.537341], [1.908306, 6.384162, 11.924828], [4.038657, 4.882894, 11.659913], [1.887201, 1.834552, 11.04261], [4.028531, 0.285005, 10.780695], [1.905875, 4.366611, 10.171364], [4.028071, 2.842121, 9.875123], [1.904933, 6.922462, 9.284153], [4.040861, 5.380938, 9.000619], [1.898712, 2.322235, 8.392933], [4.021084, 0.813883, 8.135904], [1.909845, 4.838876, 7.512044], [4.003202, 3.345925, 7.179765], [1.930924, 0.286932, 6.698991], [4.054607, 5.947842, 6.449004], [1.860714, 2.846099, 5.773777], [4.034319, 1.158877, 5.462288], [7.060026, 2.470811, 15.381308], [9.074487, 0.788722, 15.723154], [7.047757, 4.797225, 16.418438], [9.175876, 3.313437, 16.619308], [6.982923, 0.258023, 17.099822], [9.153357, 5.918801, 17.418728], [7.007646, 2.781992, 18.061824], [9.139716, 1.275789, 18.326822], [7.030095, 5.38456, 18.932747], [9.148248, 3.829969, 19.210455], [7.004879, 0.759614, 19.802356], [7.446657, 6.388333, 0.124098], [5.306234, 3.308441, 0.751449], [7.43335, 1.767237, 0.987791], [5.297802, 5.850612, 1.615103], [7.448459, 4.348426, 1.899347], [5.264935, 1.232443, 2.441408], [7.492397, 6.794398, 2.741982], [5.276596, 3.863623, 3.3656], [7.376499, 2.384844, 3.566217], [5.36637, 6.408253, 4.251418], [7.433336, 4.693356, 4.598359], [6.124314, 6.065166, 14.60171], [8.364731, 4.372916, 14.261826], [6.117291, 1.246823, 13.557323], [8.265115, 6.908187, 13.37003], [6.193996, 3.859749, 12.87457], [8.285622, 2.371258, 12.539138], [6.168206, 6.384236, 11.925249], [8.300586, 4.88394, 11.660938], [6.148168, 1.83727, 11.044104], [8.288238, 0.285533, 10.787925], [6.16513, 4.371371, 10.172014], [8.287527, 2.844358, 9.878403], [6.162932, 6.928465, 9.276268], [8.306698, 5.386339, 9.011564], [6.156653, 2.325532, 8.386808], [8.290153, 0.815379, 8.152137], [6.167437, 4.851263, 7.515635], [8.270633, 3.364535, 7.184865], [6.15974, 0.290887, 6.729484], [8.336208, 5.954148, 6.471476], [6.087738, 2.886421, 5.787145], [8.384098, 1.201522, 5.579091], [6.933141, 0.597643, 4.379033]]}, "relaxed_by_dft_angstrom": {"symbols": ["Ru", "Ru", "Ru", "Ru", "Ru", "Ru", "Ru", "Ru", "Ru", "Ru", "Ru", "Ru", "Ru", "Ru", "Ru", "Ru", "Ru", "Ru", "Ru", "Ru", "Ru", "Ru", "Ru", "Ru", "Ru", "Ru", "Ru", "Ru", "Ru", "Ru", "Ru", "Ru", "Ru", "Ru", "Ru", "Ru", "Ru", "Ru", "Ru", "Ru", "Ru", "Ru", "Ru", "Ru", "Ru", "Ru", "Ru", "Ru", "Ru", "Ru", "Ru", "Ru", "Ru", "Ru", "Ru", "Ru", "Ru", "Ru", "Ru", "Ru", "Ru", "Ru", "Ru", "Ru", "Ru", "Ru", "Ru", "Ru", "Ru", "Ru", "Ru", "Ru", "Ru", "Ru", "Ru", "Ru", "Ru", "Ru", "Ru", "Ru", "Ru", "Ru", "Ru", "Ru", "Ru", "Ru", "Ru", "Ru", "O"], "cell": [[8.5232, 0.0, 0.0], [0.0, 7.153318, 0.0], [1.70464, 0.0, 19.963102]], "positions": [[2.798652, 2.471065, 15.386459], [4.809939, 0.782101, 15.728029], [2.803928, 4.798285, 16.424741], [4.915195, 3.306154, 16.619082], [2.722932, 0.259527, 17.1026], [4.894267, 5.922016, 17.441694], [2.751925, 2.779002, 18.06303], [4.883807, 1.278186, 18.324063], [2.769022, 5.380262, 18.937201], [4.890222, 3.834326, 19.209196], [2.76399, 0.758305, 19.810989], [3.184317, 6.378885, 0.140765], [1.054447, 3.312166, 0.748505], [3.170073, 1.777558, 1.012232], [1.081157, 5.854538, 1.635694], [3.194409, 4.352397, 1.899303], [1.068751, 1.229619, 2.507642], [3.204635, 6.884563, 2.840999], [1.035176, 3.8164, 3.35572], [3.165806, 2.34473, 3.578194], [1.105451, 6.390627, 4.285894], [3.165942, 4.725605, 4.575992], [1.860344, 6.057731, 14.606639], [4.100152, 4.372427, 14.261572], [1.854809, 1.244663, 13.55936], [4.00049, 6.906148, 13.370458], [1.92735, 3.858937, 12.877764], [4.018581, 2.370221, 12.538208], [1.902925, 6.384437, 11.924455], [4.031113, 4.884462, 11.66357], [1.879639, 1.834477, 11.044956], [4.021784, 0.284071, 10.782524], [1.900367, 4.366133, 10.173619], [4.019749, 2.842636, 9.877965], [1.898644, 6.920828, 9.289725], [4.034737, 5.38083, 9.002536], [1.892501, 2.323768, 8.393738], [4.014305, 0.810642, 8.141145], [1.895889, 4.841187, 7.520294], [3.993148, 3.347535, 7.179492], [1.920517, 0.290371, 6.695825], [4.047097, 5.941529, 6.454098], [1.851757, 2.862896, 5.769429], [4.017105, 1.157954, 5.480058], [7.060444, 2.467584, 15.382799], [9.076776, 0.794172, 15.720816], [7.046428, 4.796045, 16.416714], [9.177658, 3.315707, 16.615462], [6.986278, 0.258899, 17.091316], [9.157684, 5.91793, 17.404157], [7.013341, 2.781276, 18.061827], [9.147542, 1.274197, 18.325437], [7.036946, 5.387173, 18.925388], [9.15212, 3.827667, 19.207877], [7.012191, 0.76189, 19.798183], [7.451586, 6.391356, 0.114823], [5.314379, 3.309478, 0.747217], [7.441778, 1.772693, 0.980235], [5.303848, 5.850888, 1.610628], [7.450806, 4.347115, 1.88977], [5.273821, 1.23005, 2.410847], [7.498552, 6.783143, 2.723911], [5.293515, 3.865587, 3.363475], [7.384384, 2.37659, 3.555934], [5.377532, 6.439466, 4.248873], [7.451671, 4.684338, 4.579078], [6.125459, 6.062732, 14.597729], [8.36188, 4.377105, 14.262752], [6.108733, 1.248532, 13.558779], [8.261612, 6.909803, 13.373464], [6.189777, 3.861362, 12.877158], [8.280856, 2.370373, 12.547172], [6.162722, 6.384452, 11.926431], [8.29418, 4.885147, 11.662338], [6.141119, 1.837022, 11.045277], [8.282411, 0.285228, 10.791393], [6.157805, 4.374386, 10.175357], [8.279975, 2.845841, 9.882234], [6.154958, 6.925633, 9.285146], [8.298971, 5.388333, 9.018835], [6.147907, 2.325604, 8.395735], [8.279456, 0.816646, 8.162419], [6.154923, 4.842411, 7.533253], [8.267137, 3.364204, 7.20303], [6.151092, 0.286637, 6.725637], [8.320395, 5.954658, 6.473042], [6.09409, 2.884489, 5.793034], [8.369327, 1.207935, 5.600107], [6.950853, 0.593715, 4.362137]]}}, {"cell": "Σ7(21-30) tilt boundary with one O", "site": "interstitial, 5 neighbours at 2.01–2.09 Å and the next at 2.64", "energy_from_the_grain_eV": -1.4, "k_mesh": [4, 5, 2], "energy_eV": -518933.5457075684, "stress_GPa": [[-3.6044, 0.3276, 0.3755], [0.3276, -2.7109, -0.7577], [0.3755, -0.7577, -2.2694]], "total_site_moment_bohr_magnetons": 0.0, "start_made_by": "relaxation in the learned potential PET-OMat", "start_angstrom": {"symbols": ["Ru", "Ru", "Ru", "Ru", "Ru", "Ru", "Ru", "Ru", "Ru", "Ru", "Ru", "Ru", "Ru", "Ru", "Ru", "Ru", "Ru", "Ru", "Ru", "Ru", "Ru", "Ru", "Ru", "Ru", "Ru", "Ru", "Ru", "Ru", "Ru", "Ru", "Ru", "Ru", "Ru", "Ru", "Ru", "Ru", "Ru", "Ru", "Ru", "Ru", "Ru", "Ru", "Ru", "Ru", "Ru", "Ru", "Ru", "Ru", "Ru", "Ru", "Ru", "Ru", "Ru", "Ru", "Ru", "Ru", "Ru", "Ru", "Ru", "Ru", "Ru", "Ru", "Ru", "Ru", "Ru", "Ru", "Ru", "Ru", "Ru", "Ru", "Ru", "Ru", "Ru", "Ru", "Ru", "Ru", "Ru", "Ru", "Ru", "Ru", "Ru", "Ru", "Ru", "Ru", "Ru", "Ru", "Ru", "Ru", "O"], "cell": [[8.5232, 0.0, 0.0], [0.0, 7.153318, 0.0], [1.70464, 0.0, 19.963102]], "positions": [[2.812529, 2.463575, 15.379939], [4.821893, 0.776606, 15.732983], [2.80178, 4.791448, 16.424482], [4.92896, 3.30133, 16.617796], [2.736255, 0.246891, 17.108927], [4.90769, 5.909336, 17.448171], [2.76454, 2.768038, 18.061349], [4.896155, 1.266383, 18.326416], [2.786529, 5.366267, 18.940978], [4.90988, 3.816949, 19.199826], [2.770334, 0.743636, 19.812774], [3.204443, 6.364473, 0.152808], [1.072635, 3.300729, 0.737522], [3.189808, 1.748315, 1.011498], [1.079423, 5.844549, 1.654158], [3.217417, 4.33172, 1.888748], [1.067668, 1.205914, 2.494447], [3.240027, 6.862561, 2.848428], [1.052016, 3.799324, 3.332886], [3.162706, 2.308185, 3.538761], [1.061529, 6.399947, 4.215736], [3.275335, 4.610912, 4.465996], [1.865764, 6.063661, 14.604785], [4.103935, 4.376514, 14.26528], [1.849636, 1.252817, 13.557026], [3.999998, 6.915294, 13.367883], [1.927558, 3.866377, 12.88561], [4.016244, 2.378302, 12.537041], [1.899441, 6.39457, 11.920826], [4.028804, 4.893276, 11.664543], [1.876974, 1.841857, 11.037832], [4.018296, 0.295984, 10.778516], [1.890504, 4.380183, 10.18931], [4.012678, 2.856549, 9.869996], [1.88948, 6.939796, 9.282656], [4.034889, 5.38718, 9.019421], [1.878741, 2.347151, 8.379217], [4.018999, 0.836858, 8.135433], [1.848344, 4.827965, 7.544999], [3.997219, 3.351009, 7.167351], [1.885158, 0.374151, 6.68414], [4.121547, 5.966076, 6.495745], [1.84631, 2.825142, 5.750317], [4.082723, 1.155894, 5.423375], [7.074541, 2.462101, 15.380585], [9.083948, 0.77703, 15.733189], [7.063105, 4.790452, 16.424658], [9.190831, 3.302417, 16.618238], [6.998593, 0.246125, 17.108834], [9.169031, 5.909497, 17.445969], [7.027613, 2.767106, 18.059199], [9.157078, 1.266868, 18.328437], [7.04872, 5.366203, 18.943628], [9.171197, 3.818787, 19.205906], [7.032048, 0.740452, 19.814222], [7.467743, 6.367904, 0.153504], [5.334593, 3.292607, 0.738542], [7.450985, 1.753014, 1.013961], [5.342228, 5.840136, 1.639985], [7.48097, 4.337156, 1.886933], [5.330126, 1.204906, 2.506133], [7.484311, 6.869634, 2.835665], [5.351154, 3.790984, 3.32101], [7.432231, 2.311069, 3.558267], [5.400345, 6.383144, 4.275721], [7.449465, 4.658973, 4.581328], [6.127568, 6.064698, 14.604263], [8.361742, 4.375638, 14.263985], [6.111966, 1.253125, 13.55677], [8.262242, 6.915758, 13.36737], [6.188263, 3.866253, 12.875952], [8.278463, 2.378628, 12.532998], [6.161272, 6.395272, 11.923943], [8.290396, 4.893902, 11.66511], [6.137265, 1.843702, 11.038488], [8.276762, 0.295191, 10.776994], [6.156199, 4.377401, 10.177054], [8.274756, 2.855924, 9.873642], [6.151625, 6.935356, 9.2808], [8.286021, 5.389368, 9.008646], [6.143404, 2.339267, 8.384588], [8.267789, 0.841916, 8.136503], [6.15173, 4.843001, 7.524641], [8.239328, 3.34723, 7.136411], [6.169542, 0.318816, 6.678603], [8.227651, 5.985806, 6.459565], [6.07505, 2.86082, 5.754629], [8.279297, 1.180124, 5.443421], [2.214808, 5.693163, 5.75029]]}, "relaxed_by_dft_angstrom": {"symbols": ["Ru", "Ru", "Ru", "Ru", "Ru", "Ru", "Ru", "Ru", "Ru", "Ru", "Ru", "Ru", "Ru", "Ru", "Ru", "Ru", "Ru", "Ru", "Ru", "Ru", "Ru", "Ru", "Ru", "Ru", "Ru", "Ru", "Ru", "Ru", "Ru", "Ru", "Ru", "Ru", "Ru", "Ru", "Ru", "Ru", "Ru", "Ru", "Ru", "Ru", "Ru", "Ru", "Ru", "Ru", "Ru", "Ru", "Ru", "Ru", "Ru", "Ru", "Ru", "Ru", "Ru", "Ru", "Ru", "Ru", "Ru", "Ru", "Ru", "Ru", "Ru", "Ru", "Ru", "Ru", "Ru", "Ru", "Ru", "Ru", "Ru", "Ru", "Ru", "Ru", "Ru", "Ru", "Ru", "Ru", "Ru", "Ru", "Ru", "Ru", "Ru", "Ru", "Ru", "Ru", "Ru", "Ru", "Ru", "Ru", "O"], "cell": [[8.5232, 0.0, 0.0], [0.0, 7.153318, 0.0], [1.70464, 0.0, 19.963102]], "positions": [[2.81681, 2.456801, 15.380232], [4.829667, 0.774529, 15.734308], [2.808414, 4.787693, 16.425355], [4.93327, 3.298467, 16.615478], [2.743324, 0.24363, 17.103055], [4.914878, 5.907581, 17.442948], [2.772344, 2.76271, 18.061821], [4.906002, 1.263643, 18.3235], [2.798187, 5.362326, 18.939335], [4.918818, 3.811516, 19.195581], [2.781206, 0.739323, 19.809559], [3.218795, 6.356051, 0.148475], [1.081875, 3.295109, 0.732299], [3.203612, 1.748695, 1.004655], [1.097188, 5.844809, 1.655266], [3.226175, 4.321112, 1.884575], [1.085354, 1.203054, 2.471084], [3.248887, 6.852448, 2.831039], [1.063266, 3.796447, 3.33516], [3.179561, 2.301064, 3.534564], [1.073151, 6.414146, 4.218965], [3.296984, 4.603802, 4.45583], [1.865158, 6.061441, 14.605237], [4.098456, 4.380207, 14.266509], [1.837118, 1.256541, 13.557947], [3.994588, 6.91887, 13.371485], [1.92198, 3.872852, 12.888823], [4.007984, 2.379994, 12.543949], [1.892818, 6.396691, 11.919855], [4.021747, 4.899198, 11.66906], [1.867084, 1.842712, 11.034369], [4.007299, 0.29729, 10.782605], [1.878911, 4.387066, 10.200636], [4.00123, 2.862147, 9.879469], [1.874445, 6.949013, 9.288084], [4.019421, 5.391172, 9.025261], [1.869619, 2.35517, 8.386974], [4.00109, 0.84726, 8.137149], [1.821909, 4.817671, 7.542839], [3.990023, 3.357786, 7.173728], [1.878483, 0.381147, 6.67897], [4.116024, 5.98143, 6.507815], [1.827607, 2.831535, 5.747665], [4.073166, 1.1593, 5.431086], [7.078811, 2.457066, 15.381822], [9.087957, 0.775297, 15.734773], [7.070242, 4.787169, 16.424143], [9.196412, 3.298813, 16.615242], [7.006309, 0.243406, 17.106891], [9.17624, 5.907484, 17.440857], [7.035693, 2.761169, 18.057792], [9.168181, 1.264851, 18.327121], [7.059855, 5.361779, 18.940848], [9.178276, 3.81547, 19.202777], [7.04105, 0.734636, 19.809799], [7.477843, 6.3647, 0.152083], [5.346463, 3.289247, 0.733674], [7.461923, 1.75071, 1.006403], [5.361625, 5.836503, 1.643193], [7.490027, 4.33758, 1.878182], [5.342709, 1.194955, 2.493811], [7.486294, 6.861276, 2.836796], [5.373756, 3.789693, 3.32039], [7.44858, 2.305632, 3.553477], [5.395503, 6.389257, 4.277853], [7.480305, 4.656735, 4.55822], [6.128371, 6.060782, 14.60164], [8.355582, 4.379875, 14.263785], [6.103249, 1.255283, 13.556649], [8.258097, 6.91851, 13.370349], [6.180634, 3.868121, 12.878325], [8.272448, 2.381131, 12.537035], [6.154532, 6.397489, 11.924263], [8.280938, 4.897757, 11.669799], [6.126709, 1.847876, 11.042197], [8.267226, 0.295874, 10.7765], [6.14724, 4.384899, 10.180802], [8.262333, 2.856878, 9.876077], [6.134981, 6.941517, 9.283349], [8.273859, 5.393497, 9.014624], [6.130266, 2.343025, 8.389451], [8.255584, 0.848974, 8.138344], [6.137719, 4.84265, 7.550859], [8.222762, 3.344071, 7.136159], [6.159665, 0.333369, 6.68636], [8.208572, 5.977046, 6.463103], [6.063291, 2.884941, 5.753136], [8.255496, 1.167866, 5.446282], [2.219254, 5.684313, 5.766676]]}}, {"cell": "Σ7(21-30) tilt boundary with one O", "site": "in place of one Ru, 1.0 Å from site 1, 3 neighbours at 1.99–2.03 Å and the next at 2.54", "energy_from_the_grain_eV": -1.287, "k_mesh": [4, 5, 2], "energy_eV": -513042.77597972675, "stress_GPa": [[-0.9583, 0.0258, 0.6905], [0.0258, -0.3917, -0.4874], [0.6905, -0.4874, 1.6487]], "total_site_moment_bohr_magnetons": 0.0, "start_made_by": "relaxation in the learned potential PET-OMat", "start_angstrom": {"symbols": ["Ru", "Ru", "O", "Ru", "Ru", "Ru", "Ru", "Ru", "Ru", "Ru", "Ru", "Ru", "Ru", "Ru", "Ru", "Ru", "Ru", "Ru", "Ru", "Ru", "Ru", "Ru", "Ru", "Ru", "Ru", "Ru", "Ru", "Ru", "Ru", "Ru", "Ru", "Ru", "Ru", "Ru", "Ru", "Ru", "Ru", "Ru", "Ru", "Ru", "Ru", "Ru", "Ru", "Ru", "Ru", "Ru", "Ru", "Ru", "Ru", "Ru", "Ru", "Ru", "Ru", "Ru", "Ru", "Ru", "Ru", "Ru", "Ru", "Ru", "Ru", "Ru", "Ru", "Ru", "Ru", "Ru", "Ru", "Ru", "Ru", "Ru", "Ru", "Ru", "Ru", "Ru", "Ru", "Ru", "Ru", "Ru", "Ru", "Ru", "Ru", "Ru", "Ru", "Ru", "Ru", "Ru", "Ru", "Ru"], "cell": [[8.5232, 0.0, 0.0], [0.0, 7.153318, 0.0], [1.70464, 0.0, 19.963102]], "positions": [[2.665611, 2.651121, 15.36954], [4.765058, 0.827815, 15.695611], [3.685926, 4.869724, 16.130965], [4.858255, 3.319549, 16.615883], [2.660001, 0.332707, 17.097272], [4.823005, 5.967807, 17.398215], [2.695655, 2.802704, 18.085466], [4.831239, 1.302152, 18.31805], [2.710441, 5.411674, 18.936822], [4.825218, 3.867236, 19.224689], [2.704382, 0.806486, 19.801437], [3.141524, 6.419314, 0.145611], [1.002383, 3.343663, 0.760054], [3.129114, 1.800016, 1.025991], [1.018378, 5.88937, 1.610526], [3.15074, 4.386521, 1.907991], [1.012512, 1.254854, 2.5203], [3.176915, 6.912883, 2.852772], [0.996975, 3.864019, 3.364807], [3.115335, 2.365827, 3.569656], [1.1009, 6.39973, 4.248323], [3.119574, 4.712131, 4.606877], [1.872772, 6.012717, 14.769785], [4.137782, 4.362567, 14.240313], [1.954383, 1.176345, 13.632389], [4.037942, 6.864621, 13.369159], [1.971905, 3.807471, 12.884405], [4.073585, 2.32191, 12.532167], [1.945562, 6.328929, 11.925851], [4.076134, 4.832108, 11.660912], [1.92613, 1.778208, 11.065458], [4.063916, 0.234301, 10.770361], [1.941897, 4.319718, 10.159655], [4.058521, 2.79197, 9.867019], [1.934482, 6.877097, 9.270633], [4.076349, 5.335463, 8.985957], [1.921568, 2.274018, 8.375014], [4.048199, 0.77428, 8.107218], [1.930632, 4.797853, 7.499373], [4.02176, 3.305073, 7.159391], [1.941423, 0.254602, 6.652248], [4.087856, 5.916573, 6.449296], [1.84304, 2.805538, 5.758551], [4.072793, 1.118941, 5.411929], [7.02363, 2.496831, 15.403252], [9.026941, 0.78301, 15.740759], [7.034839, 4.831477, 16.424356], [9.142796, 3.381691, 16.640068], [6.933761, 0.281869, 17.114455], [9.139576, 5.950921, 17.406932], [6.951606, 2.823452, 18.06941], [9.079204, 1.319421, 18.332929], [6.971476, 5.417435, 18.931461], [9.116377, 3.87364, 19.213201], [6.970241, 0.790408, 19.823481], [7.401178, 6.422039, 0.150397], [5.269066, 3.348436, 0.759499], [7.385039, 1.801922, 1.032559], [5.281981, 5.890319, 1.645304], [7.411136, 4.388723, 1.915622], [5.273235, 1.254932, 2.527732], [7.446364, 6.915845, 2.854672], [5.256312, 3.859408, 3.366991], [7.382764, 2.36807, 3.572042], [5.360533, 6.399923, 4.252998], [7.381764, 4.713727, 4.608128], [6.170625, 6.068758, 14.587731], [8.399546, 4.337829, 14.272735], [6.172193, 1.215235, 13.556171], [8.344554, 6.858529, 13.385433], [6.230506, 3.825169, 12.876031], [8.338686, 2.31764, 12.555192], [6.221221, 6.345705, 11.918184], [8.346429, 4.827177, 11.656843], [6.189206, 1.787902, 11.03603], [8.332159, 0.239249, 10.777475], [6.200827, 4.323173, 10.161939], [8.325855, 2.791582, 9.872362], [6.197911, 6.880369, 9.258075], [8.335974, 5.332383, 8.992735], [6.183764, 2.275689, 8.368932], [8.314084, 0.773192, 8.10815], [6.193094, 4.797762, 7.494698], [8.284965, 3.3049, 7.163716], [6.204221, 0.254865, 6.65214], [8.353141, 5.914626, 6.450355], [6.107337, 2.804699, 5.757647], [8.334999, 1.115835, 5.412891]]}, "relaxed_by_dft_angstrom": {"symbols": ["Ru", "Ru", "O", "Ru", "Ru", "Ru", "Ru", "Ru", "Ru", "Ru", "Ru", "Ru", "Ru", "Ru", "Ru", "Ru", "Ru", "Ru", "Ru", "Ru", "Ru", "Ru", "Ru", "Ru", "Ru", "Ru", "Ru", "Ru", "Ru", "Ru", "Ru", "Ru", "Ru", "Ru", "Ru", "Ru", "Ru", "Ru", "Ru", "Ru", "Ru", "Ru", "Ru", "Ru", "Ru", "Ru", "Ru", "Ru", "Ru", "Ru", "Ru", "Ru", "Ru", "Ru", "Ru", "Ru", "Ru", "Ru", "Ru", "Ru", "Ru", "Ru", "Ru", "Ru", "Ru", "Ru", "Ru", "Ru", "Ru", "Ru", "Ru", "Ru", "Ru", "Ru", "Ru", "Ru", "Ru", "Ru", "Ru", "Ru", "Ru", "Ru", "Ru", "Ru", "Ru", "Ru", "Ru", "Ru"], "cell": [[8.5232, 0.0, 0.0], [0.0, 7.153318, 0.0], [1.70464, 0.0, 19.963102]], "positions": [[2.643474, 2.657173, 15.388269], [4.755842, 0.812983, 15.693561], [3.706217, 4.840069, 16.124056], [4.855908, 3.290762, 16.606118], [2.656599, 0.335213, 17.115213], [4.803482, 5.96118, 17.415555], [2.68995, 2.795878, 18.090992], [4.824299, 1.286907, 18.323517], [2.697328, 5.409313, 18.943988], [4.828484, 3.868239, 19.220932], [2.700889, 0.808525, 19.809263], [3.136952, 6.417576, 0.151931], [1.009591, 3.346745, 0.761367], [3.126691, 1.79984, 1.027406], [1.012021, 5.886451, 1.607363], [3.150635, 4.386954, 1.909078], [1.005573, 1.256576, 2.527606], [3.173658, 6.911853, 2.857239], [0.995389, 3.863489, 3.36889], [3.115409, 2.367616, 3.570065], [1.096814, 6.401105, 4.247554], [3.117093, 4.714524, 4.610712], [1.882291, 6.026029, 14.78807], [4.144408, 4.364099, 14.231868], [1.955341, 1.182846, 13.640437], [4.035541, 6.865892, 13.370809], [1.979353, 3.824068, 12.86991], [4.077187, 2.321962, 12.519241], [1.946962, 6.332049, 11.913862], [4.080181, 4.835232, 11.650763], [1.931408, 1.775413, 11.068163], [4.073274, 0.237584, 10.768716], [1.945759, 4.322734, 10.159107], [4.061238, 2.792066, 9.863677], [1.941291, 6.881093, 9.272196], [4.080029, 5.336411, 8.983607], [1.923871, 2.272943, 8.372344], [4.050775, 0.773438, 8.104698], [1.932305, 4.798587, 7.492061], [4.022685, 3.305478, 7.153952], [1.942305, 0.251951, 6.650603], [4.100861, 5.916747, 6.450892], [1.845154, 2.802835, 5.757139], [4.068142, 1.11914, 5.414898], [7.01658, 2.499008, 15.395315], [9.030606, 0.800093, 15.750687], [7.02362, 4.838699, 16.419479], [9.124847, 3.386993, 16.650674], [6.927182, 0.287543, 17.112295], [9.131261, 5.946931, 17.412135], [6.945319, 2.820241, 18.072551], [9.073938, 1.316055, 18.337181], [6.960942, 5.420725, 18.931175], [9.120221, 3.866772, 19.221604], [6.970297, 0.786185, 19.827531], [7.395184, 6.420798, 0.156391], [5.266609, 3.346072, 0.758869], [7.379289, 1.808172, 1.03288], [5.275681, 5.885934, 1.647023], [7.406004, 4.388732, 1.915106], [5.269351, 1.257279, 2.526836], [7.44296, 6.911574, 2.857618], [5.253339, 3.858715, 3.370359], [7.375841, 2.368886, 3.573133], [5.356463, 6.403369, 4.250825], [7.379444, 4.715059, 4.60767], [6.180806, 6.063767, 14.568042], [8.420918, 4.330573, 14.268423], [6.18086, 1.22086, 13.54693], [8.351562, 6.855894, 13.389581], [6.236379, 3.829978, 12.878559], [8.346525, 2.325448, 12.544792], [6.224995, 6.344001, 11.909112], [8.349496, 4.831263, 11.650321], [6.190522, 1.789616, 11.033998], [8.340948, 0.240328, 10.777419], [6.206108, 4.322466, 10.156123], [8.329882, 2.790744, 9.869089], [6.203584, 6.881199, 9.257442], [8.340566, 5.333629, 8.992122], [6.18642, 2.277812, 8.365956], [8.315933, 0.772292, 8.107356], [6.197108, 4.798541, 7.493489], [8.287419, 3.307473, 7.16302], [6.204614, 0.257369, 6.648739], [8.359739, 5.915064, 6.449811], [6.111449, 2.804449, 5.757885], [8.33542, 1.1192, 5.412419]]}}, {"cell": "clean (11-22) twin boundary", "k_mesh": [5, 5, 2], "energy_eV": -471251.61963105586, "stress_GPa": [[1.8758, 0.0, -0.0], [0.0, 1.0378, 0.0626], [-0.0, 0.0626, -0.0302]], "total_site_moment_bohr_magnetons": 0.0, "start_made_by": "relaxation in the learned potential PET-OMat", "start_angstrom": {"symbols": ["Ru", "Ru", "Ru", "Ru", "Ru", "Ru", "Ru", "Ru", "Ru", "Ru", "Ru", "Ru", "Ru", "Ru", "Ru", "Ru", "Ru", "Ru", "Ru", "Ru", "Ru", "Ru", "Ru", "Ru", "Ru", "Ru", "Ru", "Ru", "Ru", "Ru", "Ru", "Ru", "Ru", "Ru", "Ru", "Ru", "Ru", "Ru", "Ru", "Ru", "Ru", "Ru", "Ru", "Ru", "Ru", "Ru", "Ru", "Ru", "Ru", "Ru", "Ru", "Ru", "Ru", "Ru", "Ru", "Ru", "Ru", "Ru", "Ru", "Ru", "Ru", "Ru", "Ru", "Ru", "Ru", "Ru", "Ru", "Ru", "Ru", "Ru", "Ru", "Ru", "Ru", "Ru", "Ru", "Ru", "Ru", "Ru", "Ru", "Ru"], "cell": [[4.682946, 5.046903, -0.0], [-4.682946, 5.046903, -0.0], [0.0, -1.429956, 23.09771]], "positions": [[1.936356, 5.600171, 18.012226], [-1.932537, 3.076719, 18.012226], [-0.398132, -0.16113, 19.093845], [0.40195, 2.362321, 19.093845], [1.94678, 4.169196, 20.263036], [-1.942961, 1.645745, 20.263036], [-0.384989, 3.447389, 21.38852], [0.388808, 0.923937, 21.38852], [-2.73082, 2.715819, 22.542495], [2.734638, 5.239271, 22.542495], [-0.389347, 8.474634, 0.574299], [0.393165, 5.951182, 0.574299], [1.956483, 2.696162, 1.728274], [-1.952665, 5.219613, 1.728274], [-0.394693, 7.021257, 2.853759], [-4.284434, 4.497806, 2.853759], [-2.739604, 6.30468, 4.02295], [2.743423, 3.781229, 4.02295], [-0.405117, 5.590282, 5.104569], [0.408935, 8.113734, 5.104569], [-0.401537, 6.307587, 16.762403], [0.405355, 3.784136, 16.762403], [1.936608, 5.595296, 15.511534], [2.750156, 3.071845, 15.511534], [-0.398147, 4.881123, 14.43096], [0.401965, 2.357672, 14.43096], [1.9464, 4.161735, 13.259635], [-1.942581, 1.638284, 13.259635], [-0.386938, 3.440941, 12.138965], [0.390757, 5.964393, 12.138965], [1.954535, 2.702609, 10.977829], [2.73223, 5.22606, 10.977829], [-0.395073, 1.981815, 9.85716], [0.398891, 4.505266, 9.85716], [1.943326, 6.30933, 8.685835], [2.743438, 3.785878, 8.685835], [-0.404865, 5.595157, 7.605261], [0.408683, 3.071705, 7.605261], [1.939936, 4.882866, 6.354392], [-1.936118, 7.406317, 6.354392], [-2.74659, 5.600171, 18.012226], [2.750408, 3.076719, 18.012226], [-0.398132, 4.885773, 19.093845], [0.40195, 7.409224, 19.093845], [-2.736166, 4.169196, 20.263036], [-1.942961, 6.692647, 20.263036], [4.297956, 3.447389, 21.38852], [0.388808, 5.97084, 21.38852], [1.952126, 2.715819, 22.542495], [-1.948308, 5.239271, 22.542495], [-0.389347, 3.427731, 0.574299], [0.393165, 0.904279, 0.574299], [1.956483, 7.743064, 1.728274], [2.730281, 5.219613, 1.728274], [-0.394693, 1.974354, 2.853759], [0.398511, 4.497806, 2.853759], [1.943341, 6.30468, 4.02295], [-1.939523, 3.781229, 4.02295], [-0.405117, 0.54338, 5.104569], [0.408935, 3.066831, 5.104569], [-0.401537, 1.260684, 16.762403], [-4.277591, 3.784136, 16.762403], [-2.746338, 5.595296, 15.511534], [-1.93279, 3.071845, 15.511534], [-0.398147, -0.16578, 14.43096], [0.401965, 7.404574, 14.43096], [-2.736546, 4.161735, 13.259635], [-1.942581, 6.685187, 13.259635], [-0.386938, 8.487844, 12.138965], [0.390757, 0.91749, 12.138965], [-2.728411, 2.702609, 10.977829], [-1.950716, 5.22606, 10.977829], [-0.395073, 7.028718, 9.85716], [-4.284054, 4.505266, 9.85716], [-2.73962, 6.30933, 8.685835], [-1.939508, 3.785878, 8.685835], [-0.404865, 0.548254, 7.605261], [0.408683, 8.118608, 7.605261], [-2.743009, 4.882866, 6.354392], [-1.936118, 2.359414, 6.354392]]}, "relaxed_by_dft_angstrom": {"symbols": ["Ru", "Ru", "Ru", "Ru", "Ru", "Ru", "Ru", "Ru", "Ru", "Ru", "Ru", "Ru", "Ru", "Ru", "Ru", "Ru", "Ru", "Ru", "Ru", "Ru", "Ru", "Ru", "Ru", "Ru", "Ru", "Ru", "Ru", "Ru", "Ru", "Ru", "Ru", "Ru", "Ru", "Ru", "Ru", "Ru", "Ru", "Ru", "Ru", "Ru", "Ru", "Ru", "Ru", "Ru", "Ru", "Ru", "Ru", "Ru", "Ru", "Ru", "Ru", "Ru", "Ru", "Ru", "Ru", "Ru", "Ru", "Ru", "Ru", "Ru", "Ru", "Ru", "Ru", "Ru", "Ru", "Ru", "Ru", "Ru", "Ru", "Ru", "Ru", "Ru", "Ru", "Ru", "Ru", "Ru", "Ru", "Ru", "Ru", "Ru"], "cell": [[4.682946, 5.046903, 0.0], [-4.682946, 5.046903, 0.0], [0.0, -1.429956, 23.09771]], "positions": [[1.939258, 5.599033, 18.01309], [-1.93544, 3.075581, 18.01309], [-0.406529, -0.155664, 19.085657], [0.410347, 2.367787, 19.085657], [1.948109, 4.169616, 20.267463], [-1.94429, 1.646165, 20.267463], [-0.388038, 3.449269, 21.385978], [0.391856, 0.925818, 21.385978], [-2.73107, 2.711311, 22.546359], [2.734889, 5.234763, 22.546359], [-0.389597, 8.479142, 0.570435], [0.393416, 5.95569, 0.570435], [1.953435, 2.694281, 1.730817], [-1.949617, 5.217732, 1.730817], [-0.393364, 7.020837, 2.849332], [-4.285763, 4.497385, 2.849332], [-2.748002, 6.299214, 4.031138], [2.75182, 3.775763, 4.031138], [-0.402215, 5.59142, 5.103704], [0.406033, 8.114872, 5.103704], [-0.407131, 6.328487, 16.761617], [0.41095, 3.805036, 16.761617], [1.941139, 5.592477, 15.512982], [2.745625, 3.069026, 15.512982], [-0.407214, 4.881771, 14.439165], [0.411032, 2.35832, 14.439165], [1.949992, 4.158378, 13.253565], [-1.946174, 1.634926, 13.253565], [-0.389799, 3.446224, 12.144681], [0.393618, 5.969675, 12.144681], [1.951674, 2.697327, 10.972114], [2.735091, 5.220778, 10.972114], [-0.391481, 1.985172, 9.86323], [0.395299, 4.508624, 9.86323], [1.934259, 6.308682, 8.67763], [2.752505, 3.78523, 8.67763], [-0.400334, 5.597976, 7.603812], [0.404152, 3.074524, 7.603812], [1.934342, 4.861966, 6.355178], [-1.930523, 7.385417, 6.355178], [-2.743688, 5.599033, 18.01309], [2.747506, 3.075581, 18.01309], [-0.406529, 4.891239, 19.085657], [0.410347, 7.41469, 19.085657], [-2.734837, 4.169616, 20.267463], [-1.94429, 6.693068, 20.267463], [4.294908, 3.449269, 21.385978], [0.391856, 5.972721, 21.385978], [1.951876, 2.711311, 22.546359], [-1.948057, 5.234763, 22.546359], [-0.389597, 3.432239, 0.570435], [0.393416, 0.908787, 0.570435], [1.953435, 7.741184, 1.730817], [2.733329, 5.217732, 1.730817], [-0.393364, 1.973934, 2.849332], [0.397183, 4.497385, 2.849332], [1.934944, 6.299214, 4.031138], [-1.931126, 3.775763, 4.031138], [-0.402215, 0.544517, 5.103704], [0.406033, 3.067969, 5.103704], [-0.407131, 1.281584, 16.761617], [-4.271996, 3.805036, 16.761617], [-2.741807, 5.592477, 15.512982], [-1.937321, 3.069026, 15.512982], [-0.407214, -0.165132, 14.439165], [0.411032, 7.405223, 14.439165], [-2.732954, 4.158378, 13.253565], [-1.946174, 6.681829, 13.253565], [-0.389799, 8.493127, 12.144681], [0.393618, 0.922772, 12.144681], [-2.731272, 2.697327, 10.972114], [-1.947855, 5.220778, 10.972114], [-0.391481, 7.032075, 9.86323], [-4.287647, 4.508624, 9.86323], [-2.748687, 6.308682, 8.67763], [-1.930441, 3.78523, 8.67763], [-0.400334, 0.551073, 7.603812], [0.404152, 8.121427, 7.603812], [-2.748604, 4.861966, 6.355178], [-1.930523, 2.338514, 6.355178]]}}, {"cell": "(11-22) twin boundary with one O", "site": "interstitial, with like sites only 2.63 Å apart, 5 neighbours at 1.96–2.01 Å and the next at 3.07", "energy_from_the_grain_eV": -0.588, "k_mesh": [5, 5, 2], "energy_eV": -471817.0252338859, "stress_GPa": [[-0.9225, -0.1739, -0.0027], [-0.1739, -2.0449, 0.1006], [-0.0027, 0.1006, -2.5014]], "total_site_moment_bohr_magnetons": 0.0, "start_made_by": "relaxation in the learned potential PET-OMat", "start_angstrom": {"symbols": ["Ru", "Ru", "Ru", "Ru", "Ru", "Ru", "Ru", "Ru", "Ru", "Ru", "Ru", "Ru", "Ru", "Ru", "Ru", "Ru", "Ru", "Ru", "Ru", "Ru", "Ru", "Ru", "Ru", "Ru", "Ru", "Ru", "Ru", "Ru", "Ru", "Ru", "Ru", "Ru", "Ru", "Ru", "Ru", "Ru", "Ru", "Ru", "Ru", "Ru", "Ru", "Ru", "Ru", "Ru", "Ru", "Ru", "Ru", "Ru", "Ru", "Ru", "Ru", "Ru", "Ru", "Ru", "Ru", "Ru", "Ru", "Ru", "Ru", "Ru", "Ru", "Ru", "Ru", "Ru", "Ru", "Ru", "Ru", "Ru", "Ru", "Ru", "Ru", "Ru", "Ru", "Ru", "Ru", "Ru", "Ru", "Ru", "Ru", "Ru", "O"], "cell": [[4.682946, 5.046903, 0.0], [-4.682946, 5.046903, 0.0], [0.0, -1.429956, 23.09771]], "positions": [[1.937701, 5.599558, 18.018513], [-1.935829, 3.076479, 18.017875], [-0.407695, -0.154618, 19.085897], [0.409139, 2.368286, 19.084515], [1.946525, 4.170416, 20.262577], [-1.945114, 1.646974, 20.26292], [-0.388879, 3.450529, 21.376847], [0.391876, 0.92692, 21.375729], [-2.733246, 2.71265, 22.532509], [2.734723, 5.234762, 22.531089], [-0.387799, 8.479682, 0.551958], [0.393899, 5.956543, 0.551608], [1.951293, 2.694709, 1.709853], [-1.954334, 5.214857, 1.710639], [-0.400257, 7.026736, 2.809789], [-4.284081, 4.496257, 2.824368], [-2.748289, 6.303091, 4.006298], [2.73554, 3.766229, 4.008893], [-0.393215, 5.585601, 5.071531], [0.400833, 7.987575, 5.006243], [-0.408334, 6.328351, 16.771863], [0.409577, 3.804353, 16.771664], [1.939922, 5.59058, 15.526923], [2.744467, 3.067426, 15.526449], [-0.408402, 4.880899, 14.45796], [0.410244, 2.356327, 14.460045], [1.948465, 4.153559, 13.276904], [-1.946942, 1.631872, 13.278353], [-0.393411, 3.450493, 12.179748], [0.393063, 5.967636, 12.174047], [1.94841, 2.694778, 11.002567], [2.735823, 5.214473, 11.003918], [-0.388106, 1.985934, 9.897459], [0.398177, 4.506244, 9.899172], [1.964101, 6.301937, 8.715426], [2.737099, 3.772092, 8.709573], [-0.394953, 5.589125, 7.644973], [0.412664, 3.098234, 7.621934], [1.929947, 4.886675, 6.358691], [-1.897017, 7.410824, 6.35901], [-2.744911, 5.599696, 18.018635], [2.747015, 3.076423, 18.017695], [-0.407741, 4.892354, 19.085799], [0.409479, 7.415234, 19.084894], [-2.736433, 4.1704, 20.262659], [-1.944399, 6.694161, 20.263316], [4.293983, 3.451256, 21.376279], [0.390682, 5.973889, 21.37581], [1.951204, 2.70928, 22.532484], [-1.949312, 5.236163, 22.533056], [-0.392151, 3.439082, 0.545431], [0.391338, 0.911316, 0.555426], [1.953621, 7.739337, 1.701092], [2.734913, 5.215323, 1.709089], [-0.388476, 1.977652, 2.824747], [0.401465, 4.498856, 2.823434], [1.965557, 6.296896, 4.003483], [-1.928015, 3.780475, 3.996977], [-0.463661, 0.663782, 5.05077], [0.414353, 3.093112, 5.095536], [-0.408421, 1.281504, 16.771553], [-4.273186, 3.804483, 16.771381], [-2.742994, 5.591017, 15.527169], [-1.939414, 3.067504, 15.526916], [-0.408346, -0.165308, 14.458602], [0.408984, 7.403333, 14.459942], [-2.735997, 4.156992, 13.27667], [-1.94823, 6.680248, 13.276024], [-0.388902, 8.491279, 12.172662], [0.390308, 0.922358, 12.169508], [-2.731847, 2.692282, 11.011582], [-1.953612, 5.214199, 11.001728], [-0.400165, 7.034457, 9.914973], [-4.287161, 4.503533, 9.896774], [-2.751055, 6.309194, 8.710357], [-1.929586, 3.786313, 8.720188], [-0.464864, 0.671979, 7.665247], [0.397634, 7.98548, 7.713708], [-2.485666, 4.93051, 6.358052], [-1.93448, 2.362736, 6.358326], [-4.377578, 4.407931, 6.366402]]}, "relaxed_by_dft_angstrom": {"symbols": ["Ru", "Ru", "Ru", "Ru", "Ru", "Ru", "Ru", "Ru", "Ru", "Ru", "Ru", "Ru", "Ru", "Ru", "Ru", "Ru", "Ru", "Ru", "Ru", "Ru", "Ru", "Ru", "Ru", "Ru", "Ru", "Ru", "Ru", "Ru", "Ru", "Ru", "Ru", "Ru", "Ru", "Ru", "Ru", "Ru", "Ru", "Ru", "Ru", "Ru", "Ru", "Ru", "Ru", "Ru", "Ru", "Ru", "Ru", "Ru", "Ru", "Ru", "Ru", "Ru", "Ru", "Ru", "Ru", "Ru", "Ru", "Ru", "Ru", "Ru", "Ru", "Ru", "Ru", "Ru", "Ru", "Ru", "Ru", "Ru", "Ru", "Ru", "Ru", "Ru", "Ru", "Ru", "Ru", "Ru", "Ru", "Ru", "Ru", "Ru", "O"], "cell": [[4.682946, 5.046903, 0.0], [-4.682946, 5.046903, 0.0], [0.0, -1.429956, 23.09771]], "positions": [[1.936812, 5.599556, 18.016726], [-1.938196, 3.07707, 18.018307], [-0.409992, -0.155498, 19.085804], [0.406354, 2.367702, 19.08499], [1.944152, 4.168932, 20.259791], [-1.948125, 1.645947, 20.263637], [-0.390075, 3.446916, 21.377144], [0.389533, 0.925588, 21.375327], [-2.737221, 2.712215, 22.531326], [2.73202, 5.233888, 22.529555], [-0.389744, 8.478937, 0.551594], [0.391432, 5.957937, 0.55301], [1.947469, 2.691365, 1.70748], [-1.961135, 5.212426, 1.711561], [-0.413388, 7.020803, 2.803569], [-4.292592, 4.483781, 2.831863], [-2.756024, 6.305326, 4.009809], [2.731095, 3.76633, 4.006406], [-0.377511, 5.591269, 5.066024], [0.40247, 7.986522, 5.006672], [-0.408625, 6.329425, 16.772142], [0.406847, 3.806076, 16.770891], [1.938263, 5.592907, 15.529355], [2.744094, 3.070614, 15.524667], [-0.408815, 4.8794, 14.457273], [0.409029, 2.359003, 14.458859], [1.943769, 4.154138, 13.275115], [-1.947995, 1.634251, 13.279747], [-0.395884, 3.45421, 12.178097], [0.39159, 5.970775, 12.171561], [1.946658, 2.694728, 11.006032], [2.736373, 5.221453, 11.005528], [-0.384298, 1.983635, 9.896948], [0.400841, 4.511219, 9.897157], [1.980368, 6.30381, 8.727474], [2.732788, 3.774787, 8.711967], [-0.375675, 5.596966, 7.652515], [0.412637, 3.092822, 7.618343], [1.92848, 4.883505, 6.359573], [-1.906211, 7.410114, 6.360217], [-2.746051, 5.599221, 18.016781], [2.744185, 3.076476, 18.016037], [-0.409214, 4.89091, 19.086117], [0.406708, 7.415154, 19.085875], [-2.738244, 4.169866, 20.263007], [-1.946458, 6.692396, 20.263541], [4.293321, 3.453978, 21.378876], [0.387563, 5.971854, 21.376051], [1.944438, 2.70715, 22.533065], [-1.949575, 5.238173, 22.532727], [-0.396667, 3.44053, 0.546421], [0.39121, 0.904739, 0.552415], [1.949844, 7.735393, 1.70032], [2.732757, 5.217485, 1.708265], [-0.38701, 1.973741, 2.824587], [0.40144, 4.500342, 2.825732], [1.978537, 6.295807, 3.990594], [-1.929239, 3.784616, 4.000749], [-0.484631, 0.663829, 5.053889], [0.413532, 3.085816, 5.099338], [-0.408367, 1.281743, 16.772743], [-4.27661, 3.803925, 16.770629], [-2.74577, 5.595029, 15.528374], [-1.941234, 3.071049, 15.527371], [-0.408307, -0.158253, 14.455021], [0.406896, 7.404286, 14.459129], [-2.737888, 4.158831, 13.278061], [-1.947483, 6.685085, 13.277744], [-0.388833, 8.49124, 12.172787], [0.392221, 0.918366, 12.172296], [-2.733894, 2.691743, 11.013485], [-1.957695, 5.215957, 11.002213], [-0.411682, 7.031426, 9.919112], [-4.292868, 4.49436, 9.891183], [-2.756173, 6.313658, 8.707924], [-1.926318, 3.791635, 8.719088], [-0.480413, 0.668997, 7.662255], [0.401696, 7.990491, 7.712429], [-2.415324, 4.89624, 6.360333], [-1.930093, 2.364876, 6.36098], [-4.318357, 4.432751, 6.359105]]}}, {"cell": "(11-22) twin boundary with one O", "site": "interstitial, 6 neighbours at 2.00–2.26 Å and the next at 2.67", "energy_from_the_grain_eV": -0.449, "k_mesh": [5, 5, 2], "energy_eV": -471816.88061414706, "stress_GPa": [[-0.1427, -0.3656, 0.0149], [-0.3656, -0.4155, 0.0797], [0.0149, 0.0797, -2.6735]], "total_site_moment_bohr_magnetons": 0.0, "start_made_by": "relaxation in the learned potential PET-OMat", "start_angstrom": {"symbols": ["Ru", "Ru", "Ru", "Ru", "Ru", "Ru", "Ru", "Ru", "Ru", "Ru", "Ru", "Ru", "Ru", "Ru", "Ru", "Ru", "Ru", "Ru", "Ru", "Ru", "Ru", "Ru", "Ru", "Ru", "Ru", "Ru", "Ru", "Ru", "Ru", "Ru", "Ru", "Ru", "Ru", "Ru", "Ru", "Ru", "Ru", "Ru", "Ru", "Ru", "Ru", "Ru", "Ru", "Ru", "Ru", "Ru", "Ru", "Ru", "Ru", "Ru", "Ru", "Ru", "Ru", "Ru", "Ru", "Ru", "Ru", "Ru", "Ru", "Ru", "Ru", "Ru", "Ru", "Ru", "Ru", "Ru", "Ru", "Ru", "Ru", "Ru", "Ru", "Ru", "Ru", "Ru", "Ru", "Ru", "Ru", "Ru", "Ru", "Ru", "O"], "cell": [[4.682946, 5.046903, 0.0], [-4.682946, 5.046903, 0.0], [0.0, -1.429956, 23.09771]], "positions": [[1.943653, 5.60098, 18.018575], [-1.930085, 3.077975, 18.018073], [-0.402035, -0.153363, 19.086027], [0.414976, 2.369675, 19.085289], [1.952286, 4.171206, 20.2633], [-1.939624, 1.648006, 20.263868], [-0.383656, 3.45074, 21.378898], [0.396904, 0.928187, 21.375399], [-2.727498, 2.711918, 22.534833], [2.741137, 5.237334, 22.531931], [-0.385928, 8.478032, 0.549636], [0.398846, 5.957762, 0.555021], [1.956427, 2.691369, 1.708969], [-1.943861, 5.217909, 1.71475], [-0.377057, 7.017535, 2.832287], [-4.279073, 4.493566, 2.804081], [-2.760846, 6.298509, 4.00699], [2.726277, 3.762025, 3.957491], [-0.399353, 5.590458, 5.088016], [0.452622, 8.097819, 5.052588], [-0.402112, 6.330274, 16.771483], [0.415851, 3.806552, 16.770993], [1.946703, 5.593601, 15.526572], [2.751075, 3.06971, 15.526564], [-0.401903, 4.883163, 14.455885], [0.416512, 2.359629, 14.460571], [1.95486, 4.159041, 13.276796], [-1.938793, 1.637052, 13.277406], [-0.384939, 3.453864, 12.177069], [0.399818, 5.971883, 12.170287], [1.956039, 2.694721, 11.003796], [2.736945, 5.217501, 11.001809], [-0.392831, 1.98358, 9.894512], [0.400505, 4.508357, 9.891354], [1.938004, 6.310549, 8.707486], [2.728283, 3.772096, 8.760385], [-0.397219, 5.597555, 7.62889], [0.378796, 3.069052, 7.635034], [1.822955, 4.832968, 6.359802], [-1.996861, 7.335914, 6.358018], [-2.739106, 5.600941, 18.018494], [2.752837, 3.0778, 18.017979], [-0.401951, 4.893555, 19.086282], [0.415121, 7.416469, 19.085246], [-2.730677, 4.171582, 20.263907], [-1.938855, 6.694746, 20.26336], [4.299379, 3.451447, 21.377682], [0.396548, 5.97414, 21.377336], [1.956122, 2.712277, 22.532699], [-1.945249, 5.235679, 22.535877], [-0.385813, 3.439553, 0.548048], [0.395991, 0.911885, 0.553978], [1.962687, 7.74042, 1.710128], [2.734045, 5.21471, 1.711401], [-0.395611, 1.971738, 2.82736], [0.401197, 4.497306, 2.83086], [1.936845, 6.301823, 4.009944], [-1.937551, 3.77291, 4.017258], [-0.327802, 0.596253, 5.039373], [0.379624, 3.061325, 5.082883], [-0.402297, 1.283539, 16.77163], [-4.267129, 3.806425, 16.771292], [-2.736365, 5.593576, 15.52605], [-1.932814, 3.070321, 15.526371], [-0.401662, -0.163105, 14.457142], [0.416178, 7.405544, 14.458537], [-2.728562, 4.158761, 13.274312], [-1.942679, 6.682098, 13.273537], [-0.385202, 8.49233, 12.175544], [0.396736, 0.92582, 12.170866], [-2.720553, 2.69669, 11.002743], [-1.940536, 5.220679, 10.997952], [-0.374139, 7.029165, 9.890074], [-4.280155, 4.505283, 9.91857], [-2.759739, 6.308195, 8.711583], [-1.935585, 3.782233, 8.700749], [-0.325206, 0.604675, 7.677816], [0.452304, 8.105787, 7.665005], [-2.702327, 4.866181, 6.359269], [-1.934179, 2.323748, 6.359386], [3.829346, 4.204196, 6.362175]]}, "relaxed_by_dft_angstrom": {"symbols": ["Ru", "Ru", "Ru", "Ru", "Ru", "Ru", "Ru", "Ru", "Ru", "Ru", "Ru", "Ru", "Ru", "Ru", "Ru", "Ru", "Ru", "Ru", "Ru", "Ru", "Ru", "Ru", "Ru", "Ru", "Ru", "Ru", "Ru", "Ru", "Ru", "Ru", "Ru", "Ru", "Ru", "Ru", "Ru", "Ru", "Ru", "Ru", "Ru", "Ru", "Ru", "Ru", "Ru", "Ru", "Ru", "Ru", "Ru", "Ru", "Ru", "Ru", "Ru", "Ru", "Ru", "Ru", "Ru", "Ru", "Ru", "Ru", "Ru", "Ru", "Ru", "Ru", "Ru", "Ru", "Ru", "Ru", "Ru", "Ru", "Ru", "Ru", "Ru", "Ru", "Ru", "Ru", "Ru", "Ru", "Ru", "Ru", "Ru", "Ru", "O"], "cell": [[4.682946, 5.046903, 0.0], [-4.682946, 5.046903, 0.0], [0.0, -1.429956, 23.09771]], "positions": [[1.946002, 5.600147, 18.016918], [-1.929709, 3.077466, 18.017153], [-0.400648, -0.155173, 19.085868], [0.416153, 2.370431, 19.085775], [1.954964, 4.170606, 20.261937], [-1.939382, 1.645958, 20.262422], [-0.380908, 3.448708, 21.378533], [0.399627, 0.928183, 21.373413], [-2.726458, 2.713554, 22.532391], [2.74303, 5.237949, 22.527307], [-0.384982, 8.473831, 0.547809], [0.400966, 5.955372, 0.552095], [1.960361, 2.690904, 1.702002], [-1.941455, 5.215775, 1.707205], [-0.375495, 7.01442, 2.826137], [-4.27777, 4.493705, 2.802533], [-2.756393, 6.307742, 3.995297], [2.72641, 3.758682, 3.945496], [-0.407161, 5.588503, 5.084959], [0.461141, 8.090213, 5.061347], [-0.399968, 6.330213, 16.772959], [0.415294, 3.807106, 16.770939], [1.947329, 5.596425, 15.528055], [2.752514, 3.071399, 15.528548], [-0.400356, 4.883102, 14.454713], [0.419043, 2.362099, 14.460877], [1.956238, 4.160033, 13.281687], [-1.938847, 1.639434, 13.282041], [-0.384296, 3.454634, 12.179496], [0.401372, 5.969612, 12.172537], [1.957858, 2.695291, 11.011521], [2.741694, 5.216244, 11.004248], [-0.393132, 1.980725, 9.900429], [0.401753, 4.508693, 9.891815], [1.935865, 6.315291, 8.71457], [2.72619, 3.768324, 8.772924], [-0.405108, 5.596072, 7.633796], [0.372621, 3.062738, 7.634951], [1.795523, 4.808213, 6.360112], [-2.008342, 7.35661, 6.358359], [-2.737067, 5.599788, 18.017414], [2.752473, 3.077147, 18.017895], [-0.400562, 4.892003, 19.084363], [0.416652, 7.415194, 19.083629], [-2.728294, 4.170518, 20.262079], [-1.937514, 6.692729, 20.261753], [4.301846, 3.451469, 21.374532], [0.398426, 5.973871, 21.375977], [1.958024, 2.712857, 22.528195], [-1.943092, 5.236907, 22.530837], [-0.383419, 3.440068, 0.544813], [0.397584, 0.908763, 0.550682], [1.963723, 7.739198, 1.708345], [2.739088, 5.211573, 1.709824], [-0.395161, 1.968414, 2.82165], [0.403521, 4.496515, 2.831423], [1.937603, 6.306555, 4.003936], [-1.93729, 3.776088, 4.010024], [-0.311134, 0.586828, 5.022008], [0.375504, 3.055567, 5.082143], [-0.399389, 1.283719, 16.770048], [-4.266485, 3.806196, 16.771896], [-2.735644, 5.595388, 15.528247], [-1.931484, 3.072679, 15.527494], [-0.401046, -0.160875, 14.460329], [0.416438, 7.407044, 14.458875], [-2.72863, 4.161681, 13.277048], [-1.940561, 6.685549, 13.278685], [-0.384459, 8.487498, 12.176397], [0.396672, 0.923005, 12.174681], [-2.721336, 2.696819, 11.005119], [-1.939559, 5.220654, 11.006467], [-0.373932, 7.026687, 9.896669], [-4.279517, 4.506822, 9.921019], [-2.758457, 6.317928, 8.722986], [-1.936405, 3.785591, 8.707753], [-0.311716, 0.59262, 7.697143], [0.458532, 8.099484, 7.657403], [-2.696158, 4.858264, 6.358728], [-1.948415, 2.312364, 6.359937], [3.768115, 4.272998, 6.361816]]}}, {"cell": "(11-22) twin boundary with one O", "site": "interstitial, 5 neighbours at 1.94–2.12 Å and the next at 2.75", "energy_from_the_grain_eV": -0.447, "k_mesh": [5, 5, 2], "energy_eV": -471816.8597603173, "stress_GPa": [[-0.4899, 0.067, 0.271], [0.067, -0.9434, 0.5538], [0.271, 0.5538, -3.1646]], "total_site_moment_bohr_magnetons": 0.0, "start_made_by": "relaxation in the learned potential PET-OMat", "start_angstrom": {"symbols": ["Ru", "Ru", "Ru", "Ru", "Ru", "Ru", "Ru", "Ru", "Ru", "Ru", "Ru", "Ru", "Ru", "Ru", "Ru", "Ru", "Ru", "Ru", "Ru", "Ru", "Ru", "Ru", "Ru", "Ru", "Ru", "Ru", "Ru", "Ru", "Ru", "Ru", "Ru", "Ru", "Ru", "Ru", "Ru", "Ru", "Ru", "Ru", "Ru", "Ru", "Ru", "Ru", "Ru", "Ru", "Ru", "Ru", "Ru", "Ru", "Ru", "Ru", "Ru", "Ru", "Ru", "Ru", "Ru", "Ru", "Ru", "Ru", "Ru", "Ru", "Ru", "Ru", "Ru", "Ru", "Ru", "Ru", "Ru", "Ru", "Ru", "Ru", "Ru", "Ru", "Ru", "Ru", "Ru", "Ru", "Ru", "Ru", "Ru", "Ru", "O"], "cell": [[4.682946, 5.046903, 0.0], [-4.682946, 5.046903, 0.0], [0.0, -1.429956, 23.09771]], "positions": [[1.945169, 5.604664, 18.014225], [-1.92783, 3.081559, 18.01456], [-0.398427, -0.14996, 19.081845], [0.418714, 2.373668, 19.080451], [1.958222, 4.177287, 20.256914], [-1.933221, 1.654849, 20.257829], [-0.373743, 3.457058, 21.372931], [0.40532, 0.934999, 21.371357], [-2.716501, 2.721798, 22.529594], [2.752673, 5.251081, 22.51969], [-0.368905, 8.48252, 0.545064], [0.412996, 5.969078, 0.547664], [1.964683, 2.69508, 1.686527], [-1.932363, 5.231925, 1.711613], [-0.358928, 7.028445, 2.822973], [-4.244735, 4.518062, 2.797575], [-2.739328, 6.314575, 4.023392], [2.701795, 3.822275, 3.863145], [-0.385323, 5.618787, 5.101815], [0.566714, 8.108199, 5.085432], [-0.404623, 6.328983, 16.768348], [0.413334, 3.805175, 16.768434], [1.940111, 5.588217, 15.523957], [2.743104, 3.064049, 15.524408], [-0.410872, 4.877195, 14.455822], [0.407462, 2.352206, 14.456016], [1.942774, 4.151585, 13.27677], [-1.951631, 1.627192, 13.274693], [-0.397822, 3.435925, 12.170258], [0.385361, 5.96071, 12.17107], [1.942651, 2.686054, 11.008238], [2.722556, 5.21411, 11.006749], [-0.405306, 1.971356, 9.892912], [0.384054, 4.494325, 9.896385], [1.926148, 6.287263, 8.709592], [2.737782, 3.777672, 8.73336], [-0.404752, 5.579417, 7.640055], [0.365881, 3.059641, 7.637291], [1.850019, 4.892018, 6.449166], [-2.019093, 7.293801, 6.518391], [-2.737784, 5.604091, 18.014322], [2.755042, 3.081473, 18.013882], [-0.398362, 4.897012, 19.082256], [0.418362, 7.420601, 19.080336], [-2.724797, 4.17805, 20.258339], [-1.93295, 6.701051, 20.256651], [4.306403, 3.458897, 21.372292], [0.405453, 5.981371, 21.371953], [1.967871, 2.720468, 22.525243], [-1.929423, 5.241668, 22.523892], [-0.374198, 3.448595, 0.548692], [0.399637, 0.915597, 0.547965], [1.98041, 7.752988, 1.707867], [2.754146, 5.223499, 1.703254], [-0.371377, 1.992199, 2.831403], [0.430372, 4.517927, 2.827895], [1.95269, 6.334568, 4.005791], [-1.908077, 3.794596, 4.027885], [-0.302788, 0.627326, 5.059693], [0.406185, 3.088117, 5.094638], [-0.404542, 1.282331, 16.768599], [-4.26955, 3.805034, 16.768299], [-2.743105, 5.587718, 15.523586], [-1.939825, 3.064274, 15.524349], [-0.410982, -0.170052, 14.455945], [0.407619, 7.399293, 14.456004], [-2.73866, 4.151311, 13.274475], [-1.952379, 6.674575, 13.27538], [-0.399061, 8.485458, 12.171101], [0.385718, 0.914014, 12.171874], [-2.744573, 2.691029, 11.00839], [-1.957452, 5.209245, 11.004004], [-0.398215, 7.016532, 9.896227], [-4.306366, 4.491393, 9.894743], [-2.783314, 6.3012, 8.735467], [-1.951803, 3.772454, 8.718809], [-0.407536, 0.566489, 7.651965], [0.416537, 8.100408, 7.651434], [-2.740232, 4.862089, 6.403075], [-1.932765, 2.343462, 6.362716], [3.500053, 3.900885, 5.656589]]}, "relaxed_by_dft_angstrom": {"symbols": ["Ru", "Ru", "Ru", "Ru", "Ru", "Ru", "Ru", "Ru", "Ru", "Ru", "Ru", "Ru", "Ru", "Ru", "Ru", "Ru", "Ru", "Ru", "Ru", "Ru", "Ru", "Ru", "Ru", "Ru", "Ru", "Ru", "Ru", "Ru", "Ru", "Ru", "Ru", "Ru", "Ru", "Ru", "Ru", "Ru", "Ru", "Ru", "Ru", "Ru", "Ru", "Ru", "Ru", "Ru", "Ru", "Ru", "Ru", "Ru", "Ru", "Ru", "Ru", "Ru", "Ru", "Ru", "Ru", "Ru", "Ru", "Ru", "Ru", "Ru", "Ru", "Ru", "Ru", "Ru", "Ru", "Ru", "Ru", "Ru", "Ru", "Ru", "Ru", "Ru", "Ru", "Ru", "Ru", "Ru", "Ru", "Ru", "Ru", "Ru", "O"], "cell": [[4.682946, 5.046903, 0.0], [-4.682946, 5.046903, 0.0], [0.0, -1.429956, 23.09771]], "positions": [[1.944711, 5.608423, 18.011614], [-1.928362, 3.085553, 18.014358], [-0.401028, -0.147697, 19.081119], [0.416382, 2.379427, 19.081438], [1.954713, 4.184037, 20.25325], [-1.936763, 1.658351, 20.256312], [-0.376328, 3.460832, 21.373676], [0.40194, 0.940344, 21.369818], [-2.724158, 2.731524, 22.526085], [2.748082, 5.258537, 22.509604], [-0.372819, 8.486215, 0.545924], [0.407761, 5.979625, 0.54851], [1.956326, 2.69652, 1.664055], [-1.938954, 5.24728, 1.707072], [-0.362134, 7.038502, 2.829318], [-4.24812, 4.536859, 2.808792], [-2.741221, 6.323764, 4.019847], [2.667092, 3.826926, 3.810889], [-0.376747, 5.623358, 5.111257], [0.59945, 8.106492, 5.103483], [-0.406605, 6.3281, 16.769323], [0.410909, 3.807189, 16.770977], [1.940714, 5.586539, 15.526532], [2.742324, 3.063753, 15.525634], [-0.410467, 4.87385, 14.458756], [0.409119, 2.349905, 14.457258], [1.943542, 4.148752, 13.278108], [-1.950564, 1.622872, 13.277509], [-0.394597, 3.43035, 12.171503], [0.385804, 5.953308, 12.174019], [1.949143, 2.681876, 11.015767], [2.728391, 5.207927, 11.011622], [-0.402725, 1.964606, 9.897412], [0.392564, 4.490217, 9.896675], [1.932732, 6.282941, 8.717335], [2.743728, 3.769791, 8.739178], [-0.399473, 5.563226, 7.642181], [0.370819, 3.047569, 7.638875], [1.877694, 4.878446, 6.452399], [-2.015111, 7.303058, 6.535667], [-2.739107, 5.606396, 18.014067], [2.752706, 3.085237, 18.01181], [-0.400476, 4.899342, 19.081497], [0.415841, 7.423619, 19.078197], [-2.728488, 4.182527, 20.256521], [-1.936076, 6.704857, 20.254571], [4.303351, 3.465474, 21.368623], [0.401177, 5.988166, 21.370404], [1.961354, 2.727854, 22.519209], [-1.930272, 5.24861, 22.515359], [-0.381693, 3.455387, 0.546771], [0.394703, 0.919919, 0.545592], [1.979527, 7.765005, 1.705664], [2.750211, 5.233537, 1.694414], [-0.371282, 1.996878, 2.829499], [0.428069, 4.537979, 2.831174], [1.954989, 6.341597, 3.990254], [-1.906021, 3.809887, 4.025677], [-0.311932, 0.628667, 5.072676], [0.414134, 3.094884, 5.099427], [-0.402967, 1.283319, 16.767856], [-4.271502, 3.804382, 16.769655], [-2.743232, 5.5862, 15.526601], [-1.9414, 3.061866, 15.525886], [-0.410757, -0.170991, 14.458865], [0.40827, 7.39797, 14.458069], [-2.736564, 4.144255, 13.278666], [-1.950914, 6.670102, 13.280575], [-0.397309, 8.476397, 12.175021], [0.38924, 0.905228, 12.175759], [-2.742096, 2.686845, 11.011675], [-1.953768, 5.201643, 11.014738], [-0.397344, 7.000882, 9.901707], [-4.306157, 4.481268, 9.899967], [-2.784485, 6.291561, 8.760038], [-1.947002, 3.774911, 8.720171], [-0.409763, 0.557989, 7.657969], [0.426925, 8.088192, 7.655978], [-2.736002, 4.873403, 6.415908], [-1.926349, 2.345355, 6.369468], [3.485201, 3.816334, 5.574662]]}}, {"cell": "(11-22) twin boundary with one O", "site": "in place of one Ru, 1.0 Å from site 1, with like sites only 2.50 Å apart, 4 neighbours at 2.01–2.41 Å and the next at 2.84", "energy_from_the_grain_eV": -0.1, "k_mesh": [5, 5, 2], "energy_eV": -465925.86903524224, "stress_GPa": [[2.0832, 0.0885, 0.2173], [0.0885, 1.7852, -0.4227], [0.2173, -0.4227, 0.8044]], "total_site_moment_bohr_magnetons": 0.0, "start_made_by": "relaxation in the learned potential PET-OMat", "start_angstrom": {"symbols": ["Ru", "O", "Ru", "Ru", "Ru", "Ru", "Ru", "Ru", "Ru", "Ru", "Ru", "Ru", "Ru", "Ru", "Ru", "Ru", "Ru", "Ru", "Ru", "Ru", "Ru", "Ru", "Ru", "Ru", "Ru", "Ru", "Ru", "Ru", "Ru", "Ru", "Ru", "Ru", "Ru", "Ru", "Ru", "Ru", "Ru", "Ru", "Ru", "Ru", "Ru", "Ru", "Ru", "Ru", "Ru", "Ru", "Ru", "Ru", "Ru", "Ru", "Ru", "Ru", "Ru", "Ru", "Ru", "Ru", "Ru", "Ru", "Ru", "Ru", "Ru", "Ru", "Ru", "Ru", "Ru", "Ru", "Ru", "Ru", "Ru", "Ru", "Ru", "Ru", "Ru", "Ru", "Ru", "Ru", "Ru", "Ru", "Ru", "Ru"], "cell": [[4.682946, 5.046903, 0.0], [-4.682946, 5.046903, 0.0], [0.0, -1.429956, 23.09771]], "positions": [[1.969918, 5.726561, 18.006285], [-2.630526, 2.756753, 17.477138], [-0.384445, -0.113656, 19.102633], [0.423348, 2.383462, 19.085959], [1.951225, 4.218269, 20.255741], [-1.926088, 1.676274, 20.296928], [-0.377963, 3.464851, 21.375291], [0.405825, 0.945417, 21.395353], [-2.730888, 2.741122, 22.55782], [2.738013, 5.272136, 22.531722], [-0.382216, 8.493934, 0.56975], [0.401328, 5.974243, 0.573911], [1.962821, 2.714726, 1.734356], [-1.940206, 5.238523, 1.73462], [-0.382859, 7.037408, 2.856146], [-4.277283, 4.514171, 2.854902], [-2.73737, 6.312252, 4.038598], [2.762736, 3.788796, 4.038259], [-0.389049, 5.603676, 5.112896], [0.416475, 8.127073, 5.11369], [-0.42882, 6.290545, 16.781008], [0.453133, 3.814807, 16.775086], [1.973546, 5.568373, 15.516176], [2.757943, 3.056505, 15.528696], [-0.396332, 4.851856, 14.467501], [0.412863, 2.34664, 14.462092], [1.966199, 4.143273, 13.268353], [-1.925197, 1.626055, 13.283609], [-0.372581, 3.431926, 12.159735], [0.407841, 5.954887, 12.164494], [1.969728, 2.685713, 10.989368], [2.752997, 5.210468, 10.991649], [-0.374426, 1.975128, 9.877533], [0.412556, 4.497001, 9.876943], [1.94993, 6.302125, 8.693525], [2.767853, 3.777916, 8.691127], [-0.386341, 5.591829, 7.616297], [0.420345, 3.068242, 7.616357], [1.94781, 4.865039, 6.36676], [-1.917443, 7.387882, 6.367465], [-2.728956, 5.627887, 18.040151], [2.749817, 3.133934, 18.026704], [-0.420741, 4.901352, 19.087042], [0.37005, 7.43421, 19.13185], [-2.706153, 4.215497, 20.244203], [-1.930647, 6.744057, 20.247653], [4.299037, 3.477274, 21.403448], [0.38941, 5.997152, 21.383221], [1.962472, 2.738653, 22.546626], [-1.939894, 5.255244, 22.541115], [-0.379014, 3.456131, 0.578373], [0.398227, 0.930134, 0.577667], [1.963353, 7.759513, 1.733677], [2.743373, 5.236806, 1.735703], [-0.383538, 1.990939, 2.855181], [0.406942, 4.514868, 2.855424], [1.945739, 6.313077, 4.038109], [-1.920322, 3.789486, 4.039138], [-0.389153, 0.556491, 5.11318], [0.416088, 3.080129, 5.113613], [-0.356561, 1.256706, 16.75574], [-4.276091, 3.759563, 16.765565], [-2.731014, 5.589584, 15.537806], [-1.901884, 3.027811, 15.617644], [-0.387193, -0.190075, 14.449805], [0.409472, 7.373142, 14.443695], [-2.70502, 4.130757, 13.301294], [-1.92612, 6.661596, 13.272768], [-0.372004, 8.479766, 12.159817], [0.413568, 0.906174, 12.161504], [-2.714216, 2.685135, 10.993197], [-1.933199, 5.206917, 10.995552], [-0.375819, 7.020135, 9.877667], [-4.271519, 4.496803, 9.879803], [-2.733034, 6.30109, 8.693449], [-1.914689, 3.778058, 8.693165], [-0.386099, 0.544914, 7.616684], [0.420355, 8.115387, 7.616162], [-2.735231, 4.864965, 6.366793], [-1.917273, 2.34068, 6.367637]]}, "relaxed_by_dft_angstrom": {"symbols": ["Ru", "O", "Ru", "Ru", "Ru", "Ru", "Ru", "Ru", "Ru", "Ru", "Ru", "Ru", "Ru", "Ru", "Ru", "Ru", "Ru", "Ru", "Ru", "Ru", "Ru", "Ru", "Ru", "Ru", "Ru", "Ru", "Ru", "Ru", "Ru", "Ru", "Ru", "Ru", "Ru", "Ru", "Ru", "Ru", "Ru", "Ru", "Ru", "Ru", "Ru", "Ru", "Ru", "Ru", "Ru", "Ru", "Ru", "Ru", "Ru", "Ru", "Ru", "Ru", "Ru", "Ru", "Ru", "Ru", "Ru", "Ru", "Ru", "Ru", "Ru", "Ru", "Ru", "Ru", "Ru", "Ru", "Ru", "Ru", "Ru", "Ru", "Ru", "Ru", "Ru", "Ru", "Ru", "Ru", "Ru", "Ru", "Ru", "Ru"], "cell": [[4.682946, 5.046903, 0.0], [-4.682946, 5.046903, 0.0], [0.0, -1.429956, 23.09771]], "positions": [[1.968682, 5.734229, 18.005943], [-2.653551, 2.754934, 17.435079], [-0.380443, -0.121471, 19.098318], [0.410704, 2.388604, 19.097546], [1.941239, 4.219678, 20.250269], [-1.922223, 1.677343, 20.297194], [-0.379206, 3.458026, 21.377315], [0.40702, 0.946272, 21.399748], [-2.733532, 2.742841, 22.554849], [2.732856, 5.265267, 22.524159], [-0.385198, 8.491961, 0.570212], [0.402892, 5.978396, 0.578933], [1.96048, 2.714968, 1.735948], [-1.942351, 5.232736, 1.730951], [-0.383786, 7.042046, 2.856542], [-4.277709, 4.518633, 2.85461], [-2.737327, 6.315539, 4.03788], [2.762218, 3.78981, 4.03867], [-0.39007, 5.603606, 5.113899], [0.415576, 8.128589, 5.115248], [-0.433257, 6.282843, 16.787182], [0.446121, 3.807965, 16.780297], [1.9799, 5.569793, 15.50935], [2.756037, 3.057709, 15.527668], [-0.394143, 4.854079, 14.463257], [0.420762, 2.350019, 14.465602], [1.969457, 4.144924, 13.263252], [-1.919119, 1.622337, 13.280678], [-0.371218, 3.431741, 12.16323], [0.410435, 5.952865, 12.16439], [1.975011, 2.685456, 10.990808], [2.756723, 5.209376, 10.994038], [-0.373552, 1.977424, 9.87611], [0.415704, 4.499374, 9.877775], [1.952005, 6.303024, 8.695559], [2.76984, 3.777897, 8.690639], [-0.385221, 5.591421, 7.617144], [0.422331, 3.068094, 7.618468], [1.94876, 4.864392, 6.368488], [-1.918301, 7.389745, 6.368394], [-2.752682, 5.63754, 18.048482], [2.74304, 3.126573, 18.023731], [-0.416759, 4.903067, 19.095585], [0.364868, 7.42404, 19.139365], [-2.699618, 4.208881, 20.24609], [-1.93111, 6.733885, 20.240435], [4.295647, 3.478141, 21.401426], [0.384175, 5.999771, 21.387185], [1.96437, 2.740189, 22.545295], [-1.940792, 5.255874, 22.542989], [-0.380673, 3.460983, 0.580149], [0.397511, 0.931711, 0.576307], [1.965018, 7.762885, 1.735745], [2.741956, 5.241684, 1.741389], [-0.382998, 1.992133, 2.85315], [0.404909, 4.518878, 2.856121], [1.945504, 6.316051, 4.039526], [-1.920978, 3.792551, 4.039655], [-0.389332, 0.557484, 5.114089], [0.415418, 3.081312, 5.116524], [-0.346851, 1.247727, 16.757082], [-4.287604, 3.756158, 16.772947], [-2.729749, 5.584945, 15.529404], [-1.885613, 3.028597, 15.602477], [-0.382326, -0.19519, 14.457955], [0.409019, 7.374794, 14.442372], [-2.6988, 4.119505, 13.30946], [-1.919223, 6.661314, 13.270439], [-0.368032, 8.481242, 12.158733], [0.418301, 0.917534, 12.154498], [-2.712058, 2.688367, 10.992682], [-1.930212, 5.21008, 10.997947], [-0.373077, 7.019977, 9.878035], [-4.270436, 4.49754, 9.882014], [-2.731838, 6.299461, 8.695783], [-1.913126, 3.777056, 8.695348], [-0.384045, 0.544853, 7.616818], [0.420678, 8.116488, 7.615449], [-2.732812, 4.865812, 6.368143], [-1.917294, 2.341762, 6.367132]]}}, {"cell": "clean Σ7(0001) twist boundary", "k_mesh": [5, 5, 1], "energy_eV": -494812.4085025816, "stress_GPa": [[0.6578, 0.0154, 0.0758], [0.0154, 0.58, 0.4806], [0.0758, 0.4806, -0.583]], "total_site_moment_bohr_magnetons": 0.0, "start_made_by": "relaxation in the learned potential PET-OMat", "start_angstrom": {"symbols": ["Ru", "Ru", "Ru", "Ru", "Ru", "Ru", "Ru", "Ru", "Ru", "Ru", "Ru", "Ru", "Ru", "Ru", "Ru", "Ru", "Ru", "Ru", "Ru", "Ru", "Ru", "Ru", "Ru", "Ru", "Ru", "Ru", "Ru", "Ru", "Ru", "Ru", "Ru", "Ru", "Ru", "Ru", "Ru", "Ru", "Ru", "Ru", "Ru", "Ru", "Ru", "Ru", "Ru", "Ru", "Ru", "Ru", "Ru", "Ru", "Ru", "Ru", "Ru", "Ru", "Ru", "Ru", "Ru", "Ru", "Ru", "Ru", "Ru", "Ru", "Ru", "Ru", "Ru", "Ru", "Ru", "Ru", "Ru", "Ru", "Ru", "Ru", "Ru", "Ru", "Ru", "Ru", "Ru", "Ru", "Ru", "Ru", "Ru", "Ru", "Ru", "Ru", "Ru", "Ru"], "cell": [[6.75925, 2.341473, 0.0], [1.35185, 7.024419, 0.0], [0.225308, 2.809767, 25.827049]], "positions": [[0.902868, 3.211576, 22.634739], [6.273424, 4.771866, 20.570507], [2.272997, 5.568204, 22.641307], [0.995891, 4.755861, 20.528429], [3.634771, 7.895809, 22.659712], [2.262351, 7.191777, 20.583], [4.953037, 10.230827, 22.644286], [3.587868, 9.466134, 20.482817], [4.951775, 5.563034, 22.679891], [3.578474, 4.743721, 20.551294], [6.321469, 7.865378, 22.657082], [4.992962, 7.099325, 20.512741], [7.659033, 10.244788, 22.645814], [6.302421, 9.418321, 20.603267], [0.686711, 0.401295, 1.081702], [7.665914, 11.79725, 24.779835], [2.037118, 2.747386, 1.080806], [0.915997, 4.772589, 24.774962], [3.38613, 5.085299, 1.077103], [2.259016, 7.119687, 24.779676], [4.741876, 7.427949, 1.081066], [3.609691, 9.457248, 24.762253], [4.742724, 2.742212, 1.099537], [3.611227, 4.769961, 24.778631], [6.094287, 5.078427, 1.082655], [4.96678, 7.113478, 24.78574], [7.437415, 7.425723, 1.085965], [6.316775, 9.451075, 24.780367], [2.073836, 7.429092, 5.292091], [7.447708, 8.988986, 3.225661], [2.058842, 2.777042, 5.256673], [0.695641, 1.953935, 3.215358], [3.355308, 5.101786, 5.345286], [2.030174, 4.332796, 3.208727], [4.771797, 7.448068, 5.310386], [3.399852, 6.637977, 3.18046], [4.764372, 2.740607, 5.386003], [3.401707, 1.964692, 3.215275], [6.095573, 5.000514, 5.281654], [4.718445, 4.304192, 3.206577], [7.356886, 7.44464, 5.325313], [6.078654, 6.628881, 3.219114], [1.527866, 5.028132, 16.110754], [6.664718, 7.181141, 18.223745], [4.035603, 4.066397, 16.116173], [2.498455, 3.848061, 18.25843], [7.931295, 10.066205, 16.132493], [6.378504, 9.893301, 18.171444], [3.668701, 6.715937, 16.137154], [2.118374, 6.446765, 18.192878], [6.184978, 5.710265, 16.138042], [4.672639, 5.524188, 18.300774], [3.288831, 9.412189, 16.096887], [0.430285, 2.116533, 18.216664], [5.777623, 8.407314, 16.131516], [4.251338, 8.155354, 18.227038], [1.547048, 5.052375, 11.862162], [6.749485, 7.171768, 13.999498], [4.0543, 4.053639, 11.860983], [2.508498, 3.827598, 13.985798], [7.913766, 10.072383, 11.869683], [6.371462, 9.851587, 13.999765], [3.662779, 6.722991, 11.852136], [2.12053, 6.497933, 13.99763], [6.176185, 5.726581, 11.863688], [4.634583, 5.501326, 14.008517], [1.924368, 2.37216, 11.861516], [0.383234, 2.151433, 13.992624], [5.788143, 8.395804, 11.874574], [4.242523, 8.169536, 14.001038], [1.635983, 5.043784, 7.643166], [6.769664, 7.19568, 9.746989], [4.04586, 4.058929, 7.639888], [2.518893, 3.815795, 9.731402], [7.87046, 10.105978, 7.635613], [5.010824, 2.811502, 9.765272], [3.630803, 6.701983, 7.554616], [2.112703, 6.516207, 9.725546], [6.170389, 5.782035, 7.66414], [4.627182, 5.50647, 9.725727], [1.912656, 2.330351, 7.690208], [0.361871, 2.15711, 9.729363], [5.796156, 8.373907, 7.608014], [4.259148, 8.157594, 9.742872]]}, "relaxed_by_dft_angstrom": {"symbols": ["Ru", "Ru", "Ru", "Ru", "Ru", "Ru", "Ru", "Ru", "Ru", "Ru", "Ru", "Ru", "Ru", "Ru", "Ru", "Ru", "Ru", "Ru", "Ru", "Ru", "Ru", "Ru", "Ru", "Ru", "Ru", "Ru", "Ru", "Ru", "Ru", "Ru", "Ru", "Ru", "Ru", "Ru", "Ru", "Ru", "Ru", "Ru", "Ru", "Ru", "Ru", "Ru", "Ru", "Ru", "Ru", "Ru", "Ru", "Ru", "Ru", "Ru", "Ru", "Ru", "Ru", "Ru", "Ru", "Ru", "Ru", "Ru", "Ru", "Ru", "Ru", "Ru", "Ru", "Ru", "Ru", "Ru", "Ru", "Ru", "Ru", "Ru", "Ru", "Ru", "Ru", "Ru", "Ru", "Ru", "Ru", "Ru", "Ru", "Ru", "Ru", "Ru", "Ru", "Ru"], "cell": [[6.75925, 2.341473, 0.0], [1.35185, 7.024419, 0.0], [0.225308, 2.809767, 25.827049]], "positions": [[0.908792, 3.205476, 22.630252], [6.289533, 4.764894, 20.567296], [2.272858, 5.557547, 22.635755], [0.986373, 4.737231, 20.539075], [3.629604, 7.889319, 22.662644], [2.272736, 7.161603, 20.574546], [4.957556, 10.221301, 22.638516], [3.597254, 9.46409, 20.501941], [4.958827, 5.553173, 22.67764], [3.583399, 4.739599, 20.54551], [6.322589, 7.866634, 22.65319], [4.987436, 7.086538, 20.51908], [7.662405, 10.235023, 22.640287], [6.300674, 9.409823, 20.586335], [0.688528, 0.401273, 1.095444], [7.66629, 11.79822, 24.766783], [2.039298, 2.750667, 1.087625], [0.918363, 4.769259, 24.771678], [3.388663, 5.08893, 1.098839], [2.262864, 7.117142, 24.771539], [4.740085, 7.43395, 1.097937], [3.609862, 9.453592, 24.751876], [4.745325, 2.746498, 1.110454], [3.615456, 4.765013, 24.762643], [6.093595, 5.081548, 1.091955], [4.967098, 7.110065, 24.763826], [7.437149, 7.429977, 1.088748], [6.317033, 9.448626, 24.774463], [2.062757, 7.436791, 5.297872], [7.445714, 8.995305, 3.231039], [2.064392, 2.788939, 5.275507], [0.695929, 1.963811, 3.220875], [3.366294, 5.114991, 5.339251], [2.032436, 4.332841, 3.21257], [4.76922, 7.453279, 5.315918], [3.395908, 6.647746, 3.182224], [4.759841, 2.743291, 5.36512], [3.399234, 1.97564, 3.221279], [6.088373, 5.031912, 5.288662], [4.727035, 4.310366, 3.203161], [7.369325, 7.462649, 5.316503], [6.082201, 6.64078, 3.224191], [1.530126, 5.043136, 16.115482], [6.673588, 7.184978, 18.225622], [4.039669, 4.070057, 16.118487], [2.489797, 3.851593, 18.252466], [7.925754, 10.073951, 16.134712], [6.375124, 9.906801, 18.189666], [3.66809, 6.725406, 16.140739], [2.125283, 6.468551, 18.201953], [6.18271, 5.722132, 16.143165], [4.661313, 5.544233, 18.273199], [3.285354, 9.416169, 16.100107], [0.416734, 2.141605, 18.21412], [5.780229, 8.416187, 16.133762], [4.257736, 8.169572, 18.232619], [1.549224, 5.049625, 11.85374], [6.744457, 7.173854, 14.006943], [4.054473, 4.050647, 11.844917], [2.507241, 3.82872, 14.003605], [7.910844, 10.067573, 11.860994], [6.368734, 9.854477, 14.011397], [3.661501, 6.720672, 11.840802], [2.120823, 6.497823, 14.005657], [6.172593, 5.725614, 11.855891], [4.633011, 5.502563, 14.019895], [1.923936, 2.368489, 11.849815], [0.383732, 2.155296, 13.99988], [5.786143, 8.393932, 11.855855], [4.23963, 8.171379, 14.016644], [1.622238, 5.03875, 7.640122], [6.764555, 7.179211, 9.741753], [4.036976, 4.044691, 7.632622], [2.513121, 3.805672, 9.728886], [7.878681, 10.081303, 7.640669], [5.010843, 2.807336, 9.762901], [3.637635, 6.68282, 7.584277], [2.112224, 6.502581, 9.719521], [6.159208, 5.759993, 7.656279], [4.624528, 5.495915, 9.721134], [1.912095, 2.314523, 7.671173], [0.364678, 2.149043, 9.725783], [5.803502, 8.370088, 7.613211], [4.252063, 8.153317, 9.739669]]}}, {"cell": "Σ7(0001) twist boundary with one O", "site": "interstitial, 6 neighbours at 2.08–2.09 Å and the next at 3.30", "energy_from_the_grain_eV": -1.531, "k_mesh": [5, 5, 1], "energy_eV": -495378.7622442686, "stress_GPa": [[-1.1833, 0.0165, 0.116], [0.0165, -1.3379, 0.2603], [0.116, 0.2603, -2.9434]], "total_site_moment_bohr_magnetons": 0.0, "start_made_by": "relaxation in the learned potential PET-OMat", "start_angstrom": {"symbols": ["Ru", "Ru", "Ru", "Ru", "Ru", "Ru", "Ru", "Ru", "Ru", "Ru", "Ru", "Ru", "Ru", "Ru", "Ru", "Ru", "Ru", "Ru", "Ru", "Ru", "Ru", "Ru", "Ru", "Ru", "Ru", "Ru", "Ru", "Ru", "Ru", "Ru", "Ru", "Ru", "Ru", "Ru", "Ru", "Ru", "Ru", "Ru", "Ru", "Ru", "Ru", "Ru", "Ru", "Ru", "Ru", "Ru", "Ru", "Ru", "Ru", "Ru", "Ru", "Ru", "Ru", "Ru", "Ru", "Ru", "Ru", "Ru", "Ru", "Ru", "Ru", "Ru", "Ru", "Ru", "Ru", "Ru", "Ru", "Ru", "Ru", "Ru", "Ru", "Ru", "Ru", "Ru", "Ru", "Ru", "Ru", "Ru", "Ru", "Ru", "Ru", "Ru", "Ru", "Ru", "O"], "cell": [[6.75925, 2.341473, 0.0], [1.35185, 7.024419, 0.0], [0.225308, 2.809767, 25.827049]], "positions": [[1.033539, 3.135486, 22.677204], [6.417817, 4.77654, 20.660091], [2.391461, 5.455642, 22.676072], [1.077348, 4.638414, 20.554337], [3.750646, 7.813073, 22.708423], [2.486275, 6.985612, 20.657973], [5.079905, 10.138287, 22.675505], [3.743031, 9.438583, 20.559938], [5.075006, 5.478906, 22.704608], [3.679678, 4.654955, 20.538272], [6.43264, 7.791037, 22.701889], [5.0799, 7.021052, 20.5356], [7.791299, 10.145402, 22.701335], [6.371251, 9.291215, 20.647658], [0.803679, 0.319143, 1.125534], [7.785035, 11.718286, 24.806365], [2.162156, 2.667889, 1.116503], [1.036604, 4.686322, 24.808232], [3.507591, 5.006877, 1.131591], [2.386427, 7.030711, 24.81195], [4.858849, 7.350155, 1.119912], [3.729461, 9.375231, 24.795397], [4.862257, 2.668417, 1.137514], [3.734972, 4.682679, 24.792715], [6.21286, 4.998163, 1.124321], [5.085029, 7.027958, 24.794207], [7.557862, 7.346299, 1.113756], [6.436213, 9.367472, 24.812667], [2.138921, 7.35681, 5.323491], [7.554176, 8.915325, 3.246537], [2.209282, 2.697519, 5.290697], [0.81875, 1.880806, 3.241869], [3.476865, 5.05161, 5.31978], [2.150606, 4.242986, 3.242158], [4.879359, 7.3432, 5.354113], [3.512637, 6.580276, 3.203891], [4.870941, 2.697347, 5.384401], [3.522936, 1.879067, 3.232325], [6.226338, 4.937104, 5.323988], [4.853027, 4.23309, 3.23817], [7.50957, 7.364707, 5.289317], [6.193747, 6.555791, 3.22989], [1.421316, 5.130835, 16.08647], [6.578605, 7.250685, 18.24521], [3.916851, 4.15468, 16.084201], [2.377728, 3.91545, 18.253536], [7.790252, 10.164709, 16.082084], [6.151438, 9.966961, 18.139556], [3.55206, 6.81225, 16.110189], [2.037303, 6.517348, 18.131535], [6.059718, 5.830548, 16.11178], [4.52312, 5.666419, 18.217345], [3.177849, 9.50111, 16.084911], [0.312618, 2.335491, 18.120225], [5.661652, 8.492118, 16.108104], [4.174876, 8.223887, 18.248633], [1.430307, 5.138381, 11.839349], [6.626851, 7.262696, 13.984893], [3.934212, 4.135247, 11.832179], [2.386936, 3.915215, 13.987636], [7.793675, 10.156383, 11.850277], [6.245053, 9.939282, 13.984741], [3.546742, 6.808441, 11.825706], [2.003721, 6.587233, 13.979116], [6.053923, 5.817439, 11.838438], [4.514574, 5.5927, 13.989579], [1.80408, 2.459848, 11.83585], [0.265943, 2.247942, 13.976498], [5.666338, 8.481703, 11.833267], [4.123514, 8.257816, 13.993042], [1.498119, 5.145267, 7.663011], [6.647258, 7.262231, 9.718437], [3.927032, 4.090014, 7.645904], [2.393601, 3.893782, 9.723268], [7.783071, 10.164817, 7.612435], [4.908003, 2.898435, 9.757899], [3.558472, 6.773864, 7.59036], [1.999584, 6.600435, 9.727909], [6.014857, 5.876636, 7.619495], [4.508193, 5.574543, 9.712333], [1.775399, 2.417068, 7.668907], [0.236797, 2.237749, 9.728218], [5.666747, 8.454131, 7.642123], [4.120877, 8.245389, 9.722947], [7.79053, 10.156225, 19.393455]]}, "relaxed_by_dft_angstrom": {"symbols": ["Ru", "Ru", "Ru", "Ru", "Ru", "Ru", "Ru", "Ru", "Ru", "Ru", "Ru", "Ru", "Ru", "Ru", "Ru", "Ru", "Ru", "Ru", "Ru", "Ru", "Ru", "Ru", "Ru", "Ru", "Ru", "Ru", "Ru", "Ru", "Ru", "Ru", "Ru", "Ru", "Ru", "Ru", "Ru", "Ru", "Ru", "Ru", "Ru", "Ru", "Ru", "Ru", "Ru", "Ru", "Ru", "Ru", "Ru", "Ru", "Ru", "Ru", "Ru", "Ru", "Ru", "Ru", "Ru", "Ru", "Ru", "Ru", "Ru", "Ru", "Ru", "Ru", "Ru", "Ru", "Ru", "Ru", "Ru", "Ru", "Ru", "Ru", "Ru", "Ru", "Ru", "Ru", "Ru", "Ru", "Ru", "Ru", "Ru", "Ru", "Ru", "Ru", "Ru", "Ru", "O"], "cell": [[6.75925, 2.341473, 0.0], [1.35185, 7.024419, 0.0], [0.225308, 2.809767, 25.827049]], "positions": [[1.025413, 3.148887, 22.67902], [6.414997, 4.790797, 20.655962], [2.397111, 5.47308, 22.676579], [1.090761, 4.658821, 20.555885], [3.756691, 7.821538, 22.699019], [2.47549, 7.005469, 20.656317], [5.075049, 10.146394, 22.678344], [3.731665, 9.444535, 20.547504], [5.070437, 5.492996, 22.699568], [3.672324, 4.657709, 20.553228], [6.431659, 7.794725, 22.697378], [5.084434, 7.034718, 20.531662], [7.790101, 10.159912, 22.6907], [6.367128, 9.310215, 20.655825], [0.802737, 0.328206, 1.123218], [7.785253, 11.724973, 24.802186], [2.164344, 2.67449, 1.114503], [1.034708, 4.696884, 24.805185], [3.509631, 5.013835, 1.122808], [2.384853, 7.042054, 24.809587], [4.861001, 7.355051, 1.117396], [3.729596, 9.38476, 24.793764], [4.864693, 2.675675, 1.134284], [3.734185, 4.693076, 24.796243], [6.214961, 5.004821, 1.123335], [5.08568, 7.036849, 24.797845], [7.557684, 7.354382, 1.115745], [6.439714, 9.376638, 24.806031], [2.155807, 7.368358, 5.324329], [7.56089, 8.921298, 3.246674], [2.213549, 2.702068, 5.287122], [0.823585, 1.888065, 3.240889], [3.489128, 5.047324, 5.326195], [2.152705, 4.252373, 3.240754], [4.879048, 7.350421, 5.337849], [3.515441, 6.581498, 3.202076], [4.886927, 2.699386, 5.381943], [3.524837, 1.887941, 3.228218], [6.229312, 4.934036, 5.320222], [4.853516, 4.237601, 3.240398], [7.502227, 7.376508, 5.30826], [6.201013, 6.561521, 3.229969], [1.418691, 5.111976, 16.091963], [6.564829, 7.245545, 18.232215], [3.911612, 4.147109, 16.091292], [2.384926, 3.912674, 18.258543], [7.795145, 10.153269, 16.091572], [6.151072, 9.940431, 18.13113], [3.550976, 6.794141, 16.109432], [2.039805, 6.499656, 18.132276], [6.067187, 5.814004, 16.111059], [4.53828, 5.650168, 18.237498], [3.180283, 9.494187, 16.09178], [0.318965, 2.319081, 18.13441], [5.654758, 8.484223, 16.107663], [4.17115, 8.205836, 18.236105], [1.426482, 5.131961, 11.839219], [6.628403, 7.253703, 13.984248], [3.933453, 4.126288, 11.83703], [2.385971, 3.906518, 13.983782], [7.792561, 10.148771, 11.843275], [6.245607, 9.931036, 13.990531], [3.544007, 6.798492, 11.832157], [1.999086, 6.578134, 13.98703], [6.054645, 5.807882, 11.843787], [4.514146, 5.583132, 13.990699], [1.800404, 2.452838, 11.839341], [0.266159, 2.233803, 13.98163], [5.664378, 8.475682, 11.837483], [4.123492, 8.248976, 13.988038], [1.496312, 5.134491, 7.656742], [6.64504, 7.26073, 9.718929], [3.92737, 4.099102, 7.646052], [2.390986, 3.888528, 9.725616], [7.769951, 10.166659, 7.614437], [4.901572, 2.892212, 9.758337], [3.55303, 6.779326, 7.584914], [1.995947, 6.594391, 9.72935], [6.015886, 5.866723, 7.640045], [4.50366, 5.571305, 9.714666], [1.770025, 2.410922, 7.66673], [0.235751, 2.232245, 9.728448], [5.664053, 8.447238, 7.629649], [4.120437, 8.238694, 9.719317], [7.788966, 10.15688, 19.388804]]}}, {"cell": "Σ7(0001) twist boundary with one O", "site": "interstitial, 6 neighbours at 2.09–2.14 Å and the next at 3.30", "energy_from_the_grain_eV": -1.101, "k_mesh": [5, 5, 1], "energy_eV": -495378.3382374461, "stress_GPa": [[-1.3833, 0.013, -0.0735], [0.013, -1.4624, 0.2542], [-0.0735, 0.2542, -2.7177]], "total_site_moment_bohr_magnetons": 0.0, "start_made_by": "relaxation in the learned potential PET-OMat", "start_angstrom": {"symbols": ["Ru", "Ru", "Ru", "Ru", "Ru", "Ru", "Ru", "Ru", "Ru", "Ru", "Ru", "Ru", "Ru", "Ru", "Ru", "Ru", "Ru", "Ru", "Ru", "Ru", "Ru", "Ru", "Ru", "Ru", "Ru", "Ru", "Ru", "Ru", "Ru", "Ru", "Ru", "Ru", "Ru", "Ru", "Ru", "Ru", "Ru", "Ru", "Ru", "Ru", "Ru", "Ru", "Ru", "Ru", "Ru", "Ru", "Ru", "Ru", "Ru", "Ru", "Ru", "Ru", "Ru", "Ru", "Ru", "Ru", "Ru", "Ru", "Ru", "Ru", "Ru", "Ru", "Ru", "Ru", "Ru", "Ru", "Ru", "Ru", "Ru", "Ru", "Ru", "Ru", "Ru", "Ru", "Ru", "Ru", "Ru", "Ru", "Ru", "Ru", "Ru", "Ru", "Ru", "Ru", "O"], "cell": [[6.75925, 2.341473, 0.0], [1.35185, 7.024419, 0.0], [0.225308, 2.809767, 25.827049]], "positions": [[1.051787, 3.266438, 22.625447], [6.434243, 4.853617, 20.576332], [2.404322, 5.610289, 22.625432], [1.098892, 4.807394, 20.494373], [3.766296, 7.936777, 22.670371], [2.429647, 7.201359, 20.55219], [5.107231, 10.264544, 22.630902], [3.754426, 9.524087, 20.55951], [5.088451, 5.606052, 22.658961], [3.696986, 4.759276, 20.544503], [6.459298, 7.922186, 22.649792], [5.114843, 7.131634, 20.522657], [7.822054, 10.291222, 22.631406], [6.487371, 9.465083, 20.588682], [0.831314, 0.45657, 1.068915], [7.806426, 11.851687, 24.750337], [2.18119, 2.799877, 1.068731], [1.058237, 4.823139, 24.751175], [3.526144, 5.142718, 1.081336], [2.404323, 7.166139, 24.759835], [4.877956, 7.477174, 1.071719], [3.7507, 9.505354, 24.741377], [4.882442, 2.796981, 1.076929], [3.75304, 4.81396, 24.745784], [6.234961, 5.133951, 1.072162], [5.107839, 7.161806, 24.752065], [7.579844, 7.482479, 1.062862], [6.462638, 9.501834, 24.76045], [2.196418, 7.498607, 5.325304], [7.590943, 9.072209, 3.185739], [2.309583, 2.777248, 5.24527], [0.844468, 2.009213, 3.191683], [3.51153, 5.16472, 5.313122], [2.179888, 4.378222, 3.190855], [4.874659, 7.44656, 5.323416], [3.523142, 6.705776, 3.158477], [4.875801, 2.794958, 5.328915], [3.545655, 2.001656, 3.187378], [6.135973, 5.071709, 5.230069], [4.858997, 4.353183, 3.176738], [7.554494, 7.618264, 5.218859], [6.213539, 6.698289, 3.191478], [1.400251, 5.002027, 16.120508], [6.573064, 7.130719, 18.23759], [3.903507, 4.030999, 16.138857], [2.369412, 3.812993, 18.267598], [7.77368, 10.019789, 16.152008], [6.20045, 9.835303, 18.201394], [3.524488, 6.681592, 16.162897], [1.959084, 6.44281, 18.222324], [6.055073, 5.679127, 16.159789], [4.540035, 5.533438, 18.24158], [3.156061, 9.370885, 16.134668], [0.286452, 2.071093, 18.208032], [5.641321, 8.356699, 16.153163], [4.10254, 8.114604, 18.297148], [1.410539, 5.003488, 11.887068], [6.609565, 7.126565, 14.030806], [3.914004, 3.997068, 11.887784], [2.369889, 3.780736, 14.030694], [7.772439, 10.024944, 11.897668], [6.228293, 9.807073, 14.041733], [3.529518, 6.678059, 11.885875], [1.983315, 6.453905, 14.03157], [6.035538, 5.679052, 11.891672], [4.498745, 5.456914, 14.041705], [1.789138, 2.322918, 11.884078], [0.249596, 2.108012, 14.028491], [5.656774, 8.350177, 11.886732], [4.103716, 8.126779, 14.050169], [1.482599, 5.113074, 7.725284], [6.622501, 7.13224, 9.767532], [3.899752, 3.959601, 7.633285], [2.380641, 3.753841, 9.768882], [7.762977, 10.025812, 7.648651], [4.881358, 2.774631, 9.803627], [3.53653, 6.6625, 7.645525], [1.987067, 6.475044, 9.777036], [5.891777, 5.675353, 7.723705], [4.465435, 5.430824, 9.778935], [1.841032, 2.186201, 7.708561], [0.227906, 2.096641, 9.767968], [5.698416, 8.360107, 7.646216], [4.128444, 8.109343, 9.778382], [0.823536, 3.568109, 6.497416]]}, "relaxed_by_dft_angstrom": {"symbols": ["Ru", "Ru", "Ru", "Ru", "Ru", "Ru", "Ru", "Ru", "Ru", "Ru", "Ru", "Ru", "Ru", "Ru", "Ru", "Ru", "Ru", "Ru", "Ru", "Ru", "Ru", "Ru", "Ru", "Ru", "Ru", "Ru", "Ru", "Ru", "Ru", "Ru", "Ru", "Ru", "Ru", "Ru", "Ru", "Ru", "Ru", "Ru", "Ru", "Ru", "Ru", "Ru", "Ru", "Ru", "Ru", "Ru", "Ru", "Ru", "Ru", "Ru", "Ru", "Ru", "Ru", "Ru", "Ru", "Ru", "Ru", "Ru", "Ru", "Ru", "Ru", "Ru", "Ru", "Ru", "Ru", "Ru", "Ru", "Ru", "Ru", "Ru", "Ru", "Ru", "Ru", "Ru", "Ru", "Ru", "Ru", "Ru", "Ru", "Ru", "Ru", "Ru", "Ru", "Ru", "O"], "cell": [[6.75925, 2.341473, 0.0], [1.35185, 7.024419, 0.0], [0.225308, 2.809767, 25.827049]], "positions": [[1.048552, 3.262031, 22.626581], [6.432024, 4.840422, 20.573787], [2.40758, 5.603222, 22.629406], [1.105065, 4.797322, 20.511373], [3.767793, 7.935161, 22.669585], [2.422711, 7.191166, 20.566144], [5.106184, 10.261952, 22.633254], [3.746649, 9.51629, 20.534041], [5.091049, 5.601043, 22.658604], [3.698698, 4.759715, 20.546643], [6.459474, 7.918261, 22.654595], [5.110221, 7.131894, 20.521266], [7.816207, 10.286408, 22.635327], [6.485229, 9.459492, 20.586334], [0.832565, 0.45384, 1.075936], [7.806794, 11.848172, 24.759449], [2.18026, 2.795011, 1.076629], [1.056802, 4.821153, 24.752973], [3.523179, 5.13808, 1.081639], [2.404754, 7.159606, 24.763129], [4.87651, 7.468312, 1.069765], [3.74831, 9.502101, 24.741402], [4.881406, 2.791678, 1.076182], [3.752289, 4.810276, 24.754334], [6.234913, 5.125699, 1.077881], [5.105807, 7.156815, 24.757894], [7.579788, 7.47796, 1.069287], [6.463552, 9.496469, 24.765906], [2.200769, 7.489409, 5.317654], [7.587298, 9.062775, 3.193627], [2.306024, 2.756508, 5.231034], [0.844534, 2.005802, 3.195382], [3.501174, 5.153159, 5.327806], [2.169615, 4.377575, 3.198933], [4.872363, 7.456283, 5.309683], [3.526553, 6.694638, 3.1739], [4.875699, 2.796261, 5.336126], [3.550146, 1.996315, 3.188204], [6.131552, 5.044616, 5.234015], [4.851949, 4.345353, 3.187278], [7.537235, 7.61023, 5.239217], [6.212413, 6.681674, 3.196205], [1.398653, 4.99993, 16.11864], [6.567731, 7.133739, 18.243436], [3.902889, 4.030181, 16.132987], [2.371924, 3.821007, 18.268108], [7.774697, 10.025955, 16.148649], [6.202864, 9.84048, 18.202685], [3.528127, 6.683101, 16.161222], [1.964359, 6.443909, 18.212338], [6.052105, 5.678259, 16.157506], [4.539156, 5.527334, 18.261192], [3.155867, 9.373433, 16.128899], [0.293011, 2.079407, 18.214791], [5.641268, 8.362946, 16.15461], [4.108584, 8.109686, 18.267309], [1.410863, 5.009879, 11.87982], [6.613122, 7.130058, 14.031272], [3.913404, 3.998725, 11.884793], [2.367633, 3.785868, 14.024102], [7.773346, 10.03469, 11.892076], [6.228673, 9.809931, 14.034387], [3.531001, 6.683369, 11.887911], [1.983254, 6.457889, 14.030316], [6.036173, 5.685095, 11.886164], [4.498033, 5.460745, 14.034446], [1.788799, 2.328559, 11.877278], [0.251397, 2.111995, 14.023551], [5.661299, 8.355009, 11.886408], [4.105373, 8.129576, 14.039535], [1.509165, 5.136936, 7.707386], [6.635119, 7.146205, 9.759745], [3.913987, 3.970316, 7.645262], [2.378531, 3.763332, 9.762533], [7.755818, 10.048007, 7.648764], [4.88289, 2.778271, 9.787949], [3.52918, 6.686513, 7.641197], [1.989323, 6.486936, 9.772251], [5.884035, 5.693997, 7.7146], [4.468223, 5.444721, 9.774477], [1.858762, 2.18711, 7.710462], [0.224263, 2.114803, 9.757795], [5.690004, 8.364221, 7.643685], [4.132197, 8.112596, 9.776174], [0.827656, 3.560461, 6.521024]]}}], "run_times": ["r²SCAN lattice constants in the DFT code (2 atoms): 54 s on 16 vCPUs (Intel Xeon).", "r²SCAN equation of state in the DFT code (2 atoms): 19 s on 16 vCPUs (AMD EPYC).", "vibrations with the learned potential PET-OMat (96 atoms): 56 s on 16 vCPUs (AMD EPYC).", "search for sites, and vibrations, with the learned potential PET-OMat, 4 runs (80 to 96 atoms): 188 to 204 s each on 16 vCPUs (AMD EPYC).", "r²SCAN relaxation, 15 runs (80 to 97 atoms): 39 to 625 s each on 16 vCPUs (AMD EPYC, Intel Xeon).", "r²SCAN relaxation (96 atoms): 421 s on 60 vCPUs (AMD EPYC).", "search for the boundary's structure with the learned potential PET-OMat, 3 runs (80 to 88 atoms): 65 to 67 s each on 16 vCPUs (AMD EPYC)."]}